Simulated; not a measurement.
{"material": "Zn in Ru at 750 K", "family": "solutes at the grain boundaries of liners, plugs and other chip metals", "design": {"metal": "Ru", "solute": "Zn", "kelvin": 750}, "subject": "A solute's segregation to high-angle grain boundaries of a metal", "method": "The DFT code: r²SCAN with PAW at 420 eV and Gaussian smearing of 0.2 eV, extrapolated to none, with spin where the host is Co, and a starting spin on solutes that may keep one. One solute lies in a crystal of 96 to 128 atoms, or at one of three high-angle boundaries in a periodic bicrystal of 80 to 112. The learned potential PET-OMat (or PET-MAD, for Ti, and for O and F in Co, Mo and W) picks up to four sites at each, and DFT relaxes them. The boundaries' widths, the harmonic vibrations and the thermal expansion come from such a potential. White and Coghlan's isotherm combines the sites. Each energy is corrected, from DFT's stress, for the strain that the cell would release if the grain could swell or the boundary widen. The boundary's stiffness is the potential's.", "check_against_measurements": {"summary": "No usable free energy of one solute was found measured in any of these metals, so the checks are on others. On fourteen pairs in Cu, Ni, Al, Pt and Nb, the change between two solutes was 0.28 eV off, against 0.46 for predicting no change, and on ten in Fe it was 0.55 against 0.35, mostly since P and S were 1.1 and 0.7 eV too strong, with nearly every large change in the right direction. The measured values were about 0.6 of ours, so the error grows with the strength. Four pairs in hcp metals were checked, which is too few for a verdict. Ca and Y in Mg (−0.37 and −0.25 eV) were near the −0.32 and −0.27 that we derived from single boundaries' profiles (Mouhib 2024, whose own value from the peak is about −0.16, and Robson 2016). Co and Cr in Zr were too strong by 1.2 and 0.5 eV, against tracer diffusion's −0.07 and 0 (Corvalán Moya 2007), and the cause is unchecked. In an as-grown Ru film, which needn't be at equilibrium, one impurity that segregates in our calculation wasn't enriched at the boundaries (Wang and co-workers). Nothing checks the deepest site or the added volume, and the clean boundaries' energies, which the reports print, failed a check against hot metals, by threefold in W and Mo.", "properties": {"free energy of segregation to the boundaries": {"bar": "unchecked", "least_change_taken_as_resolved": "0.7 eV"}}, "failed": {"a clean boundary's energy": "an error in a change of 0.60 in the logarithm, against a bar of 0.30 and 0.50 for predicting no change"}}, "limits": "Three ordered boundaries stand for a polycrystal's. The sites fill independently, so solutes neither attract nor repel one another, beyond their own images 5 to 10 Å away. Whether the solute would dissolve or precipitate isn't tested. A site is set aside if the boundary rebuilds around it and stays so without the solute. In the small cell one grain can slide about 1 Å towards a solute. Such sites are kept, and their number is rough. A solute with no preference comes out near −0.05 eV, since the sites that are counted can make several monolayers. The boundaries in Ti, hcp Co and Au include twins or other boundaries of low energy, since some that are more general rebuild in the potential. r²SCAN in the DFT code gives hcp Co a fault of −75 mJ/m², against a measured 27 (Korner 1983), and magnetises Pd, which is held nonmagnetic here. The causes are unchecked. A solute with spin starts from one state in each cell, and no lower one is sought. In test cells of non-magnetic metals, of which only Cu's had a grain boundary, other starts lowered none by more than 0.13 eV, except Co in Au (0.7 eV). At the twist boundaries of Ti and hcp Co, the k-mesh lacks some of the cell's symmetry along its long axis, which the DFT code may warn of. The effect wasn't measured.", "values": [{"property": "volume that one dissolved atom adds", "value": 0.33, "unit": "Å³"}, {"property": "free energy of segregation to the boundaries", "value": -0.527, "unit": "eV"}, {"property": "segregation energy at the deepest site that was calculated", "value": -0.694, "unit": "eV"}], "free_energy_of_segregation_eV_by_kelvin": {"400": -0.598, "500": -0.576, "600": -0.555, "700": -0.535, "800": -0.518, "900": -0.504}, "report": "Ru is hcp here, with a = 2.704 Å, c = 4.262 Å and a bulk modulus of 339 GPa.\nIn the grain, Zn (in place of one Ru, 12 neighbours at 2.67–2.72 Å and the next at 3.78) changes the volume by +0.33 Å³, or +2% of one Ru atom's. The learned potential PET-OMat relaxed that cell, and r²SCAN relaxed it further.\nThe energy to move one Zn from the grain to each site, without vibrations, so that a negative one attracts it. The learned potential PET-OMat picked and first relaxed these sites, and r²SCAN in the DFT code relaxed them further wherever its forces asked for that. A site's number names a place in that clean boundary, and is the same for every solute in this metal. Its count can take in other sites that are nearly alike.\n  Σ7(21-30) tilt, clean 1.90 J/m² at 0 K:\n    -0.69 eV, counted as 6.6 sites/nm² (in place of one Ru, 0.1 Å from site 2, 10 neighbours at 2.57–2.81 Å and the next at 3.63)\n    -0.56 eV, counted as 6.6 sites/nm² (in place of one Ru, 0.1 Å from site 1, 10 neighbours at 2.46–2.67 Å and the next at 3.53)\n    -0.13 eV, counted as 6.6 sites/nm² (in place of one Ru, 0.2 Å from site 3, 9 neighbours at 2.44–2.73 Å and the next at 3.22)\n  (11-22) twin, clean 0.77 J/m² at 0 K:\n    -0.31 eV, counted as 8.5 sites/nm² (in place of one Ru, 0.1 Å from site 3, with like sites only 2.65 Å apart, 12 neighbours at 2.62–2.78 Å and the next at 3.75)\n    -0.27 eV, counted as 16.9 sites/nm² (in place of one Ru, 0.0 Å from site 1, with like sites only 2.50 Å apart, 11 neighbours at 2.54–2.77 Å and the next at 3.65)\n    -0.14 eV, counted as 16.9 sites/nm² (in place of one Ru, 0.0 Å from site 2, with like sites only 2.65 Å apart, 12 neighbours at 2.64–2.74 Å and the next at 3.73)\n  Σ7(0001) twist, clean 1.19 J/m² at 0 K:\n    -0.69 eV, counted as 18.1 sites/nm² (in place of one Ru, 0.1 Å from site 8, 12 neighbours at 2.49–3.16 Å and the next at 3.59)\n    -0.32 eV, counted as 1.1 sites/nm² (in place of one Ru, with the grains slid, 12 neighbours at 2.64–2.72 Å and the next at 3.75)\nTo the three boundaries together, at 750 K and a quarter of a monolayer, the free energy of segregation is -0.53 eV. It would be -0.63 without the vibrations and thermal expansion, which are the learned potential's, on the structures that it relaxed.", "cells": [{"cell": "clean grain", "k_mesh": [5, 5, 5], "energy_eV": -565507.420461315, "stress_GPa": [[-0.1759, 0.0, -0.0], [0.0, -0.1759, -0.0], [-0.0, -0.0, -0.1115]], "total_site_moment_bohr_magnetons": 0.0, "start_made_by": "the ideal lattice", "start_angstrom": {"symbols": ["Ru", "Ru", "Ru", "Ru", "Ru", "Ru", "Ru", "Ru", "Ru", "Ru", "Ru", "Ru", "Ru", "Ru", "Ru", "Ru", "Ru", "Ru", "Ru", "Ru", "Ru", "Ru", "Ru", "Ru", "Ru", "Ru", "Ru", "Ru", "Ru", "Ru", "Ru", "Ru", "Ru", "Ru", "Ru", "Ru", "Ru", "Ru", "Ru", "Ru", "Ru", "Ru", "Ru", "Ru", "Ru", "Ru", "Ru", "Ru", "Ru", "Ru", "Ru", "Ru", "Ru", "Ru", "Ru", "Ru", "Ru", "Ru", "Ru", "Ru", "Ru", "Ru", "Ru", "Ru", "Ru", "Ru", "Ru", "Ru", "Ru", "Ru", "Ru", "Ru", "Ru", "Ru", "Ru", "Ru", "Ru", "Ru", "Ru", "Ru", "Ru", "Ru", "Ru", "Ru", "Ru", "Ru", "Ru", "Ru", "Ru", "Ru", "Ru", "Ru", "Ru", "Ru", "Ru", "Ru"], "cell": [[10.8148, 0.0, 0.0], [-5.4074, 9.365892, 0.0], [0.0, 0.0, 12.7848]], "positions": [[0.0, 0.0, 0.0], [0.0, 1.560982, 2.1308], [0.0, 0.0, 4.2616], [0.0, 1.560982, 6.3924], [0.0, 0.0, 8.5232], [0.0, 1.560982, 10.654], [-1.35185, 2.341473, 0.0], [-1.35185, 3.902455, 2.1308], [-1.35185, 2.341473, 4.2616], [-1.35185, 3.902455, 6.3924], [-1.35185, 2.341473, 8.5232], [-1.35185, 3.902455, 10.654], [-2.7037, 4.682946, 0.0], [-2.7037, 6.243928, 2.1308], [-2.7037, 4.682946, 4.2616], [-2.7037, 6.243928, 6.3924], [-2.7037, 4.682946, 8.5232], [-2.7037, 6.243928, 10.654], [-4.05555, 7.024419, 0.0], [-4.05555, 8.585401, 2.1308], [-4.05555, 7.024419, 4.2616], [-4.05555, 8.585401, 6.3924], [-4.05555, 7.024419, 8.5232], [-4.05555, 8.585401, 10.654], [2.7037, 0.0, 0.0], [2.7037, 1.560982, 2.1308], [2.7037, 0.0, 4.2616], [2.7037, 1.560982, 6.3924], [2.7037, 0.0, 8.5232], [2.7037, 1.560982, 10.654], [1.35185, 2.341473, 0.0], [1.35185, 3.902455, 2.1308], [1.35185, 2.341473, 4.2616], [1.35185, 3.902455, 6.3924], [1.35185, 2.341473, 8.5232], [1.35185, 3.902455, 10.654], [0.0, 4.682946, 0.0], [0.0, 6.243928, 2.1308], [0.0, 4.682946, 4.2616], [0.0, 6.243928, 6.3924], [0.0, 4.682946, 8.5232], [0.0, 6.243928, 10.654], [-1.35185, 7.024419, 0.0], [-1.35185, 8.585401, 2.1308], [-1.35185, 7.024419, 4.2616], [-1.35185, 8.585401, 6.3924], [-1.35185, 7.024419, 8.5232], [-1.35185, 8.585401, 10.654], [5.4074, 0.0, 0.0], [5.4074, 1.560982, 2.1308], [5.4074, 0.0, 4.2616], [5.4074, 1.560982, 6.3924], [5.4074, 0.0, 8.5232], [5.4074, 1.560982, 10.654], [4.05555, 2.341473, 0.0], [4.05555, 3.902455, 2.1308], [4.05555, 2.341473, 4.2616], [4.05555, 3.902455, 6.3924], [4.05555, 2.341473, 8.5232], [4.05555, 3.902455, 10.654], [2.7037, 4.682946, 0.0], [2.7037, 6.243928, 2.1308], [2.7037, 4.682946, 4.2616], [2.7037, 6.243928, 6.3924], [2.7037, 4.682946, 8.5232], [2.7037, 6.243928, 10.654], [1.35185, 7.024419, 0.0], [1.35185, 8.585401, 2.1308], [1.35185, 7.024419, 4.2616], [1.35185, 8.585401, 6.3924], [1.35185, 7.024419, 8.5232], [1.35185, 8.585401, 10.654], [8.1111, 0.0, 0.0], [8.1111, 1.560982, 2.1308], [8.1111, 0.0, 4.2616], [8.1111, 1.560982, 6.3924], [8.1111, 0.0, 8.5232], [8.1111, 1.560982, 10.654], [6.75925, 2.341473, 0.0], [6.75925, 3.902455, 2.1308], [6.75925, 2.341473, 4.2616], [6.75925, 3.902455, 6.3924], [6.75925, 2.341473, 8.5232], [6.75925, 3.902455, 10.654], [5.4074, 4.682946, 0.0], [5.4074, 6.243928, 2.1308], [5.4074, 4.682946, 4.2616], [5.4074, 6.243928, 6.3924], [5.4074, 4.682946, 8.5232], [5.4074, 6.243928, 10.654], [4.05555, 7.024419, 0.0], [4.05555, 8.585401, 2.1308], [4.05555, 7.024419, 4.2616], [4.05555, 8.585401, 6.3924], [4.05555, 7.024419, 8.5232], [4.05555, 8.585401, 10.654]]}, "relaxed_by_dft_angstrom": {"symbols": ["Ru", "Ru", "Ru", "Ru", "Ru", "Ru", "Ru", "Ru", "Ru", "Ru", "Ru", "Ru", "Ru", "Ru", "Ru", "Ru", "Ru", "Ru", "Ru", "Ru", "Ru", "Ru", "Ru", "Ru", "Ru", "Ru", "Ru", "Ru", "Ru", "Ru", "Ru", "Ru", "Ru", "Ru", "Ru", "Ru", "Ru", "Ru", "Ru", "Ru", "Ru", "Ru", "Ru", "Ru", "Ru", "Ru", "Ru", "Ru", "Ru", "Ru", "Ru", "Ru", "Ru", "Ru", "Ru", "Ru", "Ru", "Ru", "Ru", "Ru", "Ru", "Ru", "Ru", "Ru", "Ru", "Ru", "Ru", "Ru", "Ru", "Ru", "Ru", "Ru", "Ru", "Ru", "Ru", "Ru", "Ru", "Ru", "Ru", "Ru", "Ru", "Ru", "Ru", "Ru", "Ru", "Ru", "Ru", "Ru", "Ru", "Ru", "Ru", "Ru", "Ru", "Ru", "Ru", "Ru"], "cell": [[10.8148, 0.0, 0.0], [-5.4074, 9.365892, 0.0], [0.0, 0.0, 12.7848]], "positions": [[-0.0, -0.0, -0.0], [0.0, 1.560982, 2.1308], [-0.0, -0.0, 4.2616], [0.0, 1.560982, 6.3924], [-0.0, -0.0, 8.5232], [0.0, 1.560982, 10.654], [-1.35185, 2.341473, -0.0], [-1.35185, 3.902455, 2.1308], [-1.35185, 2.341473, 4.2616], [-1.35185, 3.902455, 6.3924], [-1.35185, 2.341473, 8.5232], [-1.35185, 3.902455, 10.654], [-2.7037, 4.682946, -0.0], [-2.7037, 6.243928, 2.1308], [-2.7037, 4.682946, 4.2616], [-2.7037, 6.243928, 6.3924], [-2.7037, 4.682946, 8.5232], [-2.7037, 6.243928, 10.654], [-4.05555, 7.024419, -0.0], [-4.05555, 8.585401, 2.1308], [-4.05555, 7.024419, 4.2616], [-4.05555, 8.585401, 6.3924], [-4.05555, 7.024419, 8.5232], [-4.05555, 8.585401, 10.654], [2.7037, -0.0, -0.0], [2.7037, 1.560982, 2.1308], [2.7037, -0.0, 4.2616], [2.7037, 1.560982, 6.3924], [2.7037, -0.0, 8.5232], [2.7037, 1.560982, 10.654], [1.35185, 2.341473, -0.0], [1.35185, 3.902455, 2.1308], [1.35185, 2.341473, 4.2616], [1.35185, 3.902455, 6.3924], [1.35185, 2.341473, 8.5232], [1.35185, 3.902455, 10.654], [-0.0, 4.682946, -0.0], [0.0, 6.243928, 2.1308], [-0.0, 4.682946, 4.2616], [0.0, 6.243928, 6.3924], [-0.0, 4.682946, 8.5232], [0.0, 6.243928, 10.654], [-1.35185, 7.024419, -0.0], [-1.35185, 8.585401, 2.1308], [-1.35185, 7.024419, 4.2616], [-1.35185, 8.585401, 6.3924], [-1.35185, 7.024419, 8.5232], [-1.35185, 8.585401, 10.654], [5.4074, -0.0, -0.0], [5.4074, 1.560982, 2.1308], [5.4074, -0.0, 4.2616], [5.4074, 1.560982, 6.3924], [5.4074, -0.0, 8.5232], [5.4074, 1.560982, 10.654], [4.05555, 2.341473, -0.0], [4.05555, 3.902455, 2.1308], [4.05555, 2.341473, 4.2616], [4.05555, 3.902455, 6.3924], [4.05555, 2.341473, 8.5232], [4.05555, 3.902455, 10.654], [2.7037, 4.682946, -0.0], [2.7037, 6.243928, 2.1308], [2.7037, 4.682946, 4.2616], [2.7037, 6.243928, 6.3924], [2.7037, 4.682946, 8.5232], [2.7037, 6.243928, 10.654], [1.35185, 7.024419, -0.0], [1.35185, 8.585401, 2.1308], [1.35185, 7.024419, 4.2616], [1.35185, 8.585401, 6.3924], [1.35185, 7.024419, 8.5232], [1.35185, 8.585401, 10.654], [8.1111, -0.0, -0.0], [8.1111, 1.560982, 2.1308], [8.1111, -0.0, 4.2616], [8.1111, 1.560982, 6.3924], [8.1111, -0.0, 8.5232], [8.1111, 1.560982, 10.654], [6.75925, 2.341473, -0.0], [6.75925, 3.902455, 2.1308], [6.75925, 2.341473, 4.2616], [6.75925, 3.902455, 6.3924], [6.75925, 2.341473, 8.5232], [6.75925, 3.902455, 10.654], [5.4074, 4.682946, -0.0], [5.4074, 6.243928, 2.1308], [5.4074, 4.682946, 4.2616], [5.4074, 6.243928, 6.3924], [5.4074, 4.682946, 8.5232], [5.4074, 6.243928, 10.654], [4.05555, 7.024419, -0.0], [4.05555, 8.585401, 2.1308], [4.05555, 7.024419, 4.2616], [4.05555, 8.585401, 6.3924], [4.05555, 7.024419, 8.5232], [4.05555, 8.585401, 10.654]]}}, {"cell": "grain with one Zn", "site": "in place of one Ru, 12 neighbours at 2.67–2.72 Å and the next at 3.78", "energy_from_the_grain_eV": 0.0, "k_mesh": [5, 5, 5], "energy_eV": -562941.8784576259, "stress_GPa": [[-0.1624, -0.0, -0.0], [-0.0, -0.1624, -0.0], [-0.0, -0.0, -0.3979]], "total_site_moment_bohr_magnetons": 0.0, "start_made_by": "relaxation in the learned potential PET-OMat", "start_angstrom": {"symbols": ["Zn", "Ru", "Ru", "Ru", "Ru", "Ru", "Ru", "Ru", "Ru", "Ru", "Ru", "Ru", "Ru", "Ru", "Ru", "Ru", "Ru", "Ru", "Ru", "Ru", "Ru", "Ru", "Ru", "Ru", "Ru", "Ru", "Ru", "Ru", "Ru", "Ru", "Ru", "Ru", "Ru", "Ru", "Ru", "Ru", "Ru", "Ru", "Ru", "Ru", "Ru", "Ru", "Ru", "Ru", "Ru", "Ru", "Ru", "Ru", "Ru", "Ru", "Ru", "Ru", "Ru", "Ru", "Ru", "Ru", "Ru", "Ru", "Ru", "Ru", "Ru", "Ru", "Ru", "Ru", "Ru", "Ru", "Ru", "Ru", "Ru", "Ru", "Ru", "Ru", "Ru", "Ru", "Ru", "Ru", "Ru", "Ru", "Ru", "Ru", "Ru", "Ru", "Ru", "Ru", "Ru", "Ru", "Ru", "Ru", "Ru", "Ru", "Ru", "Ru", "Ru", "Ru", "Ru", "Ru"], "cell": [[10.8148, 0.0, 0.0], [-5.4074, 9.365892, 0.0], [0.0, 0.0, 12.7848]], "positions": [[0.000944, 0.003896, 0.004883], [0.000944, 1.567066, 2.16492], [0.000944, 0.003896, 4.26025], [0.000944, 1.563175, 6.397283], [0.000944, 0.003896, 8.534316], [0.000944, 1.567066, 10.629646], [-1.368366, 2.362056, 0.004883], [-1.35121, 3.90857, 2.139573], [-1.352894, 2.347239, 4.270523], [-1.350939, 3.907877, 6.397283], [-1.352894, 2.347239, 8.524043], [-1.35121, 3.90857, 10.654994], [-2.698511, 4.689293, 0.004883], [-2.700987, 6.246452, 2.139573], [-2.703032, 4.686683, 4.267238], [-2.701451, 6.247033, 6.397283], [-2.703032, 4.686683, 8.527328], [-2.700987, 6.246452, 10.654994], [-4.048885, 7.004851, 0.004883], [-4.052712, 8.588204, 2.16492], [-4.053981, 7.025658, 4.270523], [-4.056081, 8.590149, 6.397283], [-4.053981, 7.025658, 8.524043], [-4.052712, 8.588204, 10.629646], [2.727825, 0.010674, 0.004883], [2.700814, 1.562667, 2.133027], [2.707258, 0.004684, 4.270523], [2.703631, 1.564294, 6.397283], [2.707258, 0.004684, 8.524043], [2.700814, 1.562667, 10.661539], [1.370255, 2.362056, 0.004883], [1.353098, 3.90857, 2.139573], [1.354783, 2.347239, 4.270523], [1.352827, 3.907877, 6.397283], [1.354783, 2.347239, 8.524043], [1.353098, 3.90857, 10.654994], [0.000944, 4.686266, 0.004883], [0.000944, 6.247824, 2.135503], [0.000944, 4.688071, 4.265715], [0.000944, 6.247824, 6.397283], [0.000944, 4.688071, 8.528851], [0.000944, 6.247824, 10.659063], [-1.351405, 7.028603, 0.004883], [-1.348833, 8.588451, 2.139573], [-1.349842, 7.027701, 4.265715], [-1.349568, 8.588563, 6.397283], [-1.349842, 7.027701, 8.528851], [-1.348833, 8.588451, 10.654994], [5.408344, -0.001006, 0.004883], [5.408344, 1.565175, 2.137431], [5.408344, 0.004215, 4.267238], [5.408344, 1.565487, 6.397283], [5.408344, 0.004215, 8.527328], [5.408344, 1.565175, 10.657136], [4.055787, 2.344961, 0.004883], [4.056751, 3.906203, 2.137431], [4.054742, 2.344358, 4.265525], [4.057021, 3.906047, 6.397283], [4.054742, 2.344358, 8.529041], [4.056751, 3.906203, 10.657136], [2.700399, 4.689293, 0.004883], [2.702875, 6.246452, 2.139573], [2.70492, 4.686683, 4.267238], [2.703339, 6.247033, 6.397283], [2.70492, 4.686683, 8.527328], [2.702875, 6.246452, 10.654994], [1.353293, 7.028603, 0.004883], [1.350721, 8.588451, 2.139573], [1.35173, 7.027701, 4.265715], [1.351456, 8.588563, 6.397283], [1.35173, 7.027701, 8.528851], [1.350721, 8.588451, 10.654994], [8.088863, 0.010674, 0.004883], [8.115874, 1.562667, 2.133027], [8.10943, 0.004684, 4.270523], [8.113057, 1.564294, 6.397283], [8.10943, 0.004684, 8.524043], [8.115874, 1.562667, 10.661539], [6.760901, 2.344961, 0.004883], [6.759937, 3.906203, 2.137431], [6.761946, 2.344358, 4.265525], [6.759667, 3.906047, 6.397283], [6.761946, 2.344358, 8.529041], [6.759937, 3.906203, 10.657136], [5.408344, 4.687659, 0.004883], [5.408344, 6.252247, 2.133027], [5.408344, 4.688866, 4.265525], [5.408344, 6.248994, 6.397283], [5.408344, 4.688866, 8.529041], [5.408344, 6.252247, 10.661539], [4.050773, 7.004851, 0.004883], [4.0546, 8.588204, 2.16492], [4.055869, 7.025658, 4.270523], [4.057969, 8.590149, 6.397283], [4.055869, 7.025658, 8.524043], [4.0546, 8.588204, 10.629646]]}, "relaxed_by_dft_angstrom": {"symbols": ["Zn", "Ru", "Ru", "Ru", "Ru", "Ru", "Ru", "Ru", "Ru", "Ru", "Ru", "Ru", "Ru", "Ru", "Ru", "Ru", "Ru", "Ru", "Ru", "Ru", "Ru", "Ru", "Ru", "Ru", "Ru", "Ru", "Ru", "Ru", "Ru", "Ru", "Ru", "Ru", "Ru", "Ru", "Ru", "Ru", "Ru", "Ru", "Ru", "Ru", "Ru", "Ru", "Ru", "Ru", "Ru", "Ru", "Ru", "Ru", "Ru", "Ru", "Ru", "Ru", "Ru", "Ru", "Ru", "Ru", "Ru", "Ru", "Ru", "Ru", "Ru", "Ru", "Ru", "Ru", "Ru", "Ru", "Ru", "Ru", "Ru", "Ru", "Ru", "Ru", "Ru", "Ru", "Ru", "Ru", "Ru", "Ru", "Ru", "Ru", "Ru", "Ru", "Ru", "Ru", "Ru", "Ru", "Ru", "Ru", "Ru", "Ru", "Ru", "Ru", "Ru", "Ru", "Ru", "Ru"], "cell": [[10.8148, 0.0, 0.0], [-5.4074, 9.365892, 0.0], [0.0, 0.0, 12.7848]], "positions": [[0.000944, 0.003896, 0.004883], [0.000944, 1.565608, 2.165707], [0.000944, 0.003896, 4.262904], [0.000944, 1.56369, 6.397283], [0.000944, 0.003896, 8.531662], [0.000944, 1.565608, 10.628859], [-1.364914, 2.360069, 0.004883], [-1.352654, 3.907953, 2.138003], [-1.352466, 2.348114, 4.267666], [-1.352047, 3.906703, 6.397283], [-1.352466, 2.348114, 8.5269], [-1.352654, 3.907953, 10.656563], [-2.70064, 4.688064, 0.004883], [-2.702243, 6.24551, 2.138003], [-2.703636, 4.686334, 4.268329], [-2.703022, 6.24666, 6.397283], [-2.703636, 4.686334, 8.526237], [-2.702243, 6.24551, 10.656563], [-4.048879, 7.008834, 0.004883], [-4.053974, 8.588932, 2.165707], [-4.053009, 7.025592, 4.267666], [-4.055635, 8.589891, 6.397283], [-4.053009, 7.025592, 8.5269], [-4.053974, 8.588932, 10.628859], [2.724379, 0.008678, 0.004883], [2.702813, 1.563821, 2.131089], [2.707801, 0.003875, 4.267666], [2.703391, 1.564155, 6.397283], [2.707801, 0.003875, 8.5269], [2.702813, 1.563821, 10.663477], [1.366802, 2.360069, 0.004883], [1.354542, 3.907953, 2.138003], [1.354354, 2.348114, 4.267666], [1.353935, 3.906703, 6.397283], [1.354354, 2.348114, 8.5269], [1.354542, 3.907953, 10.656563], [0.000944, 4.683708, 0.004883], [0.000944, 6.247824, 2.136442], [0.000944, 4.686629, 4.264396], [0.000944, 6.247824, 6.397283], [0.000944, 4.686629, 8.530171], [0.000944, 6.247824, 10.658124], [-1.35362, 7.029882, 0.004883], [-1.348645, 8.590011, 2.138003], [-1.351091, 7.028422, 4.264396], [-1.350031, 8.59011, 6.397283], [-1.351091, 7.028422, 8.530171], [-1.348645, 8.590011, 10.656563], [5.408344, 0.001453, 0.004883], [5.408344, 1.564639, 2.1383], [5.408344, 0.004912, 4.268329], [5.408344, 1.565283, 6.397283], [5.408344, 0.004912, 8.526237], [5.408344, 1.564639, 10.656266], [4.053583, 2.343689, 0.004883], [4.056287, 3.906471, 2.1383], [4.053389, 2.343577, 4.264394], [4.056844, 3.906149, 6.397283], [4.053389, 2.343577, 8.530173], [4.056287, 3.906471, 10.656266], [2.702528, 4.688064, 0.004883], [2.704131, 6.24551, 2.138003], [2.705524, 4.686334, 4.268329], [2.70491, 6.24666, 6.397283], [2.705524, 4.686334, 8.526237], [2.704131, 6.24551, 10.656563], [1.355508, 7.029882, 0.004883], [1.350533, 8.590011, 2.138003], [1.352979, 7.028422, 4.264396], [1.351919, 8.59011, 6.397283], [1.352979, 7.028422, 8.530171], [1.350533, 8.590011, 10.656563], [8.092309, 0.008678, 0.004883], [8.113875, 1.563821, 2.131089], [8.108887, 0.003875, 4.267666], [8.113297, 1.564155, 6.397283], [8.108887, 0.003875, 8.5269], [8.113875, 1.563821, 10.663477], [6.763105, 2.343689, 0.004883], [6.760401, 3.906471, 2.1383], [6.763299, 2.343577, 4.264394], [6.759844, 3.906149, 6.397283], [6.763299, 2.343577, 8.530173], [6.760401, 3.906471, 10.656266], [5.408344, 4.690203, 0.004883], [5.408344, 6.249939, 2.131089], [5.408344, 4.690428, 4.264394], [5.408344, 6.249271, 6.397283], [5.408344, 4.690428, 8.530173], [5.408344, 6.249939, 10.663477], [4.050767, 7.008834, 0.004883], [4.055862, 8.588932, 2.165707], [4.054897, 7.025592, 4.267666], [4.057523, 8.589891, 6.397283], [4.054897, 7.025592, 8.5269], [4.055862, 8.588932, 10.628859]]}}, {"cell": "clean Σ7(21-30) tilt boundary", "k_mesh": [4, 5, 2], "energy_eV": -518367.3519199305, "stress_GPa": [[-1.9468, 0.0, -0.1943], [0.0, -1.3993, 0.0], [-0.1943, 0.0, 0.2941]], "total_site_moment_bohr_magnetons": 0.0, "start_made_by": "relaxation in the learned potential PET-OMat", "start_angstrom": {"symbols": ["Ru", "Ru", "Ru", "Ru", "Ru", "Ru", "Ru", "Ru", "Ru", "Ru", "Ru", "Ru", "Ru", "Ru", "Ru", "Ru", "Ru", "Ru", "Ru", "Ru", "Ru", "Ru", "Ru", "Ru", "Ru", "Ru", "Ru", "Ru", "Ru", "Ru", "Ru", "Ru", "Ru", "Ru", "Ru", "Ru", "Ru", "Ru", "Ru", "Ru", "Ru", "Ru", "Ru", "Ru", "Ru", "Ru", "Ru", "Ru", "Ru", "Ru", "Ru", "Ru", "Ru", "Ru", "Ru", "Ru", "Ru", "Ru", "Ru", "Ru", "Ru", "Ru", "Ru", "Ru", "Ru", "Ru", "Ru", "Ru", "Ru", "Ru", "Ru", "Ru", "Ru", "Ru", "Ru", "Ru", "Ru", "Ru", "Ru", "Ru", "Ru", "Ru", "Ru", "Ru", "Ru", "Ru", "Ru", "Ru"], "cell": [[8.5232, 0.0, 0.0], [0.0, 7.153318, 0.0], [1.70464, 0.0, 19.963102]], "positions": [[2.776011, 2.467743, 15.39918], [4.81435, 0.773659, 15.719902], [2.808859, 4.809463, 16.422258], [4.910156, 3.308868, 16.615351], [2.728512, 0.270566, 17.133561], [4.891483, 5.930057, 17.470215], [2.756211, 2.788362, 18.078582], [4.881137, 1.284975, 18.338855], [2.767071, 5.379304, 18.95498], [4.892705, 3.832356, 19.229319], [2.755168, 0.773532, 19.828741], [3.191268, 6.391709, 0.158224], [1.053731, 3.332886, 0.757645], [3.179365, 1.785938, 1.031984], [1.065299, 5.880266, 1.648109], [3.190225, 4.376879, 1.908382], [1.054953, 1.235184, 2.516749], [3.217925, 6.894676, 2.853404], [1.03628, 3.856374, 3.371614], [3.137577, 2.355778, 3.564706], [1.132086, 6.391582, 4.267062], [3.170425, 4.697498, 4.587784], [1.891945, 6.044402, 14.569336], [4.115206, 4.350318, 14.248614], [1.859097, 1.232805, 13.546257], [4.0194, 6.885527, 13.353165], [1.939445, 3.847225, 12.834955], [4.038073, 2.353398, 12.4983], [1.911745, 6.365021, 11.889934], [4.048419, 4.861634, 11.62966], [1.900885, 1.802645, 11.013536], [4.036851, 0.255697, 10.739197], [1.912788, 4.350191, 10.139775], [4.033648, 2.81505, 9.847189], [1.909585, 6.909545, 9.247768], [4.045551, 5.362597, 8.973429], [1.898017, 2.303607, 8.357304], [4.034691, 0.800221, 8.097031], [1.908363, 4.811843, 7.488664], [4.006992, 3.318017, 7.15201], [1.927036, 0.279715, 6.6338], [4.087339, 5.932437, 6.440707], [1.83123, 2.814923, 5.738351], [4.054491, 1.120839, 5.417629], [7.037611, 2.467743, 15.39918], [9.07595, 0.773659, 15.719902], [7.070459, 4.809463, 16.422258], [9.171756, 3.308868, 16.615351], [6.990112, 0.270566, 17.133561], [9.153083, 5.930057, 17.470215], [7.017811, 2.788362, 18.078582], [9.142737, 1.284975, 18.338855], [7.028671, 5.379304, 18.95498], [9.154305, 3.832356, 19.229319], [7.016768, 0.773532, 19.828741], [7.452868, 6.391709, 0.158224], [5.315331, 3.332886, 0.757645], [7.440965, 1.785938, 1.031984], [5.326899, 5.880266, 1.648109], [7.451825, 4.376879, 1.908382], [5.316553, 1.235184, 2.516749], [7.479525, 6.894676, 2.853404], [5.29788, 3.856374, 3.371614], [7.399177, 2.355778, 3.564706], [5.393686, 6.391582, 4.267062], [7.432025, 4.697498, 4.587784], [6.153545, 6.044402, 14.569336], [8.376806, 4.350318, 14.248614], [6.120697, 1.232805, 13.546257], [8.281, 6.885527, 13.353165], [6.201045, 3.847225, 12.834955], [8.299673, 2.353398, 12.4983], [6.173345, 6.365021, 11.889934], [8.310019, 4.861634, 11.62966], [6.162485, 1.802645, 11.013536], [8.298451, 0.255697, 10.739197], [6.174388, 4.350191, 10.139775], [8.295248, 2.81505, 9.847189], [6.171185, 6.909545, 9.247768], [8.307151, 5.362597, 8.973429], [6.159617, 2.303607, 8.357304], [8.296291, 0.800221, 8.097031], [6.169963, 4.811843, 7.488664], [8.268592, 3.318017, 7.15201], [6.188636, 0.279715, 6.6338], [8.348939, 5.932437, 6.440707], [6.09283, 2.814923, 5.738351], [8.316091, 1.120839, 5.417629]]}, "relaxed_by_dft_angstrom": {"symbols": ["Ru", "Ru", "Ru", "Ru", "Ru", "Ru", "Ru", "Ru", "Ru", "Ru", "Ru", "Ru", "Ru", "Ru", "Ru", "Ru", "Ru", "Ru", "Ru", "Ru", "Ru", "Ru", "Ru", "Ru", "Ru", "Ru", "Ru", "Ru", "Ru", "Ru", "Ru", "Ru", "Ru", "Ru", "Ru", "Ru", "Ru", "Ru", "Ru", "Ru", "Ru", "Ru", "Ru", "Ru", "Ru", "Ru", "Ru", "Ru", "Ru", "Ru", "Ru", "Ru", "Ru", "Ru", "Ru", "Ru", "Ru", "Ru", "Ru", "Ru", "Ru", "Ru", "Ru", "Ru", "Ru", "Ru", "Ru", "Ru", "Ru", "Ru", "Ru", "Ru", "Ru", "Ru", "Ru", "Ru", "Ru", "Ru", "Ru", "Ru", "Ru", "Ru", "Ru", "Ru", "Ru", "Ru", "Ru", "Ru"], "cell": [[8.5232, 0.0, 0.0], [0.0, 7.153318, 0.0], [1.70464, 0.0, 19.963102]], "positions": [[2.792939, 2.470579, 15.385663], [4.820038, 0.774963, 15.722525], [2.79721, 4.809615, 16.422747], [4.915034, 3.316141, 16.624051], [2.727698, 0.266132, 17.116726], [4.895806, 5.927528, 17.459346], [2.752251, 2.7919, 18.072593], [4.882865, 1.288611, 18.333454], [2.772863, 5.387952, 18.953972], [4.893718, 3.840813, 19.221853], [2.755332, 0.76991, 19.826138], [3.191104, 6.395331, 0.160826], [1.052719, 3.324428, 0.765111], [3.173573, 1.777289, 1.032992], [1.063571, 5.87663, 1.65351], [3.194185, 4.373341, 1.914371], [1.05063, 1.237713, 2.527618], [3.218738, 6.89911, 2.870238], [1.031402, 3.849101, 3.362913], [3.149226, 2.355627, 3.564217], [1.126398, 6.390279, 4.264439], [3.153497, 4.694662, 4.601301], [1.875017, 6.047238, 14.582852], [4.109518, 4.351622, 14.24599], [1.870746, 1.232956, 13.545768], [4.014522, 6.8928, 13.344464], [1.940258, 3.842791, 12.851789], [4.03375, 2.350869, 12.509169], [1.915705, 6.368559, 11.895922], [4.046691, 4.86527, 11.635061], [1.895093, 1.811293, 11.014543], [4.035839, 0.264154, 10.746662], [1.912624, 4.346569, 10.142377], [4.033812, 2.818672, 9.844587], [1.910598, 6.901087, 9.240302], [4.051343, 5.353948, 8.972421], [1.899745, 2.299971, 8.351903], [4.030731, 0.796682, 8.091042], [1.912686, 4.814372, 7.477795], [4.006178, 3.322451, 7.135175], [1.931914, 0.272442, 6.6425], [4.07569, 5.932286, 6.441196], [1.836918, 2.81362, 5.740974], [4.071419, 1.118003, 5.404112], [7.054539, 2.470579, 15.385663], [9.081638, 0.774963, 15.722525], [7.05881, 4.809615, 16.422747], [9.176634, 3.316141, 16.624051], [6.989298, 0.266132, 17.116726], [9.157406, 5.927528, 17.459346], [7.013851, 2.7919, 18.072593], [9.144465, 1.288611, 18.333454], [7.034463, 5.387952, 18.953972], [9.155318, 3.840813, 19.221853], [7.016932, 0.76991, 19.826138], [7.452704, 6.395331, 0.160826], [5.314319, 3.324428, 0.765111], [7.435173, 1.777289, 1.032992], [5.325171, 5.87663, 1.65351], [7.455785, 4.373341, 1.914371], [5.31223, 1.237713, 2.527618], [7.480338, 6.89911, 2.870238], [5.293002, 3.849101, 3.362913], [7.410826, 2.355627, 3.564217], [5.387998, 6.390279, 4.264439], [7.415097, 4.694662, 4.601301], [6.136617, 6.047238, 14.582852], [8.371118, 4.351622, 14.24599], [6.132346, 1.232956, 13.545768], [8.276122, 6.8928, 13.344464], [6.201858, 3.842791, 12.851789], [8.29535, 2.350869, 12.509169], [6.177305, 6.368559, 11.895922], [8.308291, 4.86527, 11.635061], [6.156693, 1.811293, 11.014543], [8.297439, 0.264154, 10.746662], [6.174224, 4.346569, 10.142377], [8.295412, 2.818672, 9.844587], [6.172198, 6.901087, 9.240302], [8.312943, 5.353948, 8.972421], [6.161345, 2.299971, 8.351903], [8.292331, 0.796682, 8.091042], [6.174286, 4.814372, 7.477795], [8.267778, 3.322451, 7.135175], [6.193514, 0.272442, 6.6425], [8.33729, 5.932286, 6.441196], [6.098518, 2.81362, 5.740974], [8.333019, 1.118003, 5.404112]]}}, {"cell": "Σ7(21-30) tilt boundary with one Zn", "site": "in place of one Ru, 0.1 Å from site 2, 10 neighbours at 2.57–2.81 Å and the next at 3.63", "energy_from_the_grain_eV": -0.691, "k_mesh": [4, 5, 2], "energy_eV": -515802.5003784129, "stress_GPa": [[-2.0399, -0.0119, -0.1802], [-0.0119, -1.3173, 0.058], [-0.1802, 0.058, 0.087]], "total_site_moment_bohr_magnetons": 0.0, "start_made_by": "relaxation in the learned potential PET-OMat", "start_angstrom": {"symbols": ["Ru", "Ru", "Ru", "Ru", "Ru", "Ru", "Ru", "Ru", "Ru", "Ru", "Ru", "Ru", "Ru", "Ru", "Ru", "Ru", "Ru", "Ru", "Ru", "Ru", "Ru", "Ru", "Ru", "Ru", "Ru", "Ru", "Ru", "Ru", "Ru", "Ru", "Ru", "Ru", "Ru", "Ru", "Ru", "Ru", "Ru", "Ru", "Ru", "Ru", "Ru", "Ru", "Zn", "Ru", "Ru", "Ru", "Ru", "Ru", "Ru", "Ru", "Ru", "Ru", "Ru", "Ru", "Ru", "Ru", "Ru", "Ru", "Ru", "Ru", "Ru", "Ru", "Ru", "Ru", "Ru", "Ru", "Ru", "Ru", "Ru", "Ru", "Ru", "Ru", "Ru", "Ru", "Ru", "Ru", "Ru", "Ru", "Ru", "Ru", "Ru", "Ru", "Ru", "Ru", "Ru", "Ru", "Ru", "Ru"], "cell": [[8.5232, 0.0, 0.0], [0.0, 7.153318, 0.0], [1.70464, 0.0, 19.963102]], "positions": [[2.791838, 2.475499, 15.39107], [4.819119, 0.77958, 15.727185], [2.796991, 4.813612, 16.427822], [4.913896, 3.320693, 16.631093], [2.726691, 0.272304, 17.122908], [4.894574, 5.933021, 17.465276], [2.750606, 2.797268, 18.078374], [4.880369, 1.294217, 18.341189], [2.769844, 5.393542, 18.958506], [4.891418, 3.846515, 19.227474], [2.754641, 0.776665, 19.833173], [3.186419, 6.400359, 0.169194], [1.049421, 3.332498, 0.766276], [3.173198, 1.785993, 1.047302], [1.056719, 5.876688, 1.6594], [3.192603, 4.376986, 1.916099], [1.051602, 1.245907, 2.533173], [3.210467, 6.900688, 2.876961], [1.023511, 3.857818, 3.343521], [3.160921, 2.3628, 3.594072], [1.107247, 6.407359, 4.268163], [3.139974, 4.755297, 4.607733], [1.8791, 6.050559, 14.587089], [4.112603, 4.353276, 14.253031], [1.875285, 1.234576, 13.549489], [4.018672, 6.895592, 13.349867], [1.945216, 3.844209, 12.858009], [4.038243, 2.351206, 12.514191], [1.92164, 6.37005, 11.901959], [4.053191, 4.86466, 11.644038], [1.901695, 1.818675, 11.00568], [4.041707, 0.264445, 10.750835], [1.918862, 4.344065, 10.147952], [4.044658, 2.819712, 9.850884], [1.916705, 6.883705, 9.240796], [4.066979, 5.352439, 8.99], [1.910334, 2.285432, 8.382415], [4.037767, 0.796241, 8.089954], [1.929578, 4.860331, 7.488518], [4.018046, 3.328878, 7.140195], [1.933516, 0.244618, 6.649069], [4.101745, 5.909434, 6.461225], [1.790112, 2.779564, 5.733474], [4.072242, 1.106581, 5.382071], [7.053297, 2.475107, 15.392501], [9.0818, 0.779426, 15.726256], [7.058417, 4.813289, 16.427563], [9.176057, 3.320543, 16.629571], [6.987945, 0.271765, 17.122047], [9.156518, 5.932967, 17.463897], [7.011418, 2.796374, 18.077257], [9.142625, 1.294301, 18.339207], [7.031202, 5.394191, 18.957368], [9.152171, 3.846529, 19.224863], [7.012296, 0.775515, 19.831555], [7.449791, 6.401877, 0.165331], [5.30994, 3.328364, 0.76934], [7.432994, 1.783793, 1.036902], [5.320212, 5.881489, 1.65609], [7.441763, 4.377842, 1.91097], [5.31399, 1.238623, 2.527034], [7.4707, 6.907762, 2.871404], [5.284378, 3.857028, 3.370553], [7.402542, 2.362516, 3.567462], [5.376477, 6.390649, 4.270059], [7.410585, 4.701231, 4.595398], [6.140095, 6.051381, 14.588961], [8.375498, 4.352343, 14.252876], [6.137634, 1.235519, 13.55147], [8.281292, 6.894389, 13.350333], [6.207389, 3.843057, 12.861257], [8.302789, 2.351038, 12.513063], [6.183263, 6.369778, 11.904313], [8.31476, 4.864804, 11.642593], [6.163018, 1.811067, 11.020466], [8.304177, 0.264305, 10.75266], [6.180853, 4.34494, 10.156292], [8.299765, 2.818301, 9.848411], [6.178503, 6.904641, 9.247753], [8.315133, 5.353016, 8.984653], [6.164984, 2.295135, 8.357904], [8.300933, 0.798723, 8.095577], [6.184611, 4.813433, 7.492041], [8.251866, 3.321631, 7.144711], [6.196654, 0.267633, 6.650251], [8.33206, 5.921044, 6.452908], [6.093463, 2.820664, 5.748673], [8.293085, 1.111756, 5.429132]]}, "relaxed_by_dft_angstrom": {"symbols": ["Ru", "Ru", "Ru", "Ru", "Ru", "Ru", "Ru", "Ru", "Ru", "Ru", "Ru", "Ru", "Ru", "Ru", "Ru", "Ru", "Ru", "Ru", "Ru", "Ru", "Ru", "Ru", "Ru", "Ru", "Ru", "Ru", "Ru", "Ru", "Ru", "Ru", "Ru", "Ru", "Ru", "Ru", "Ru", "Ru", "Ru", "Ru", "Ru", "Ru", "Ru", "Ru", "Zn", "Ru", "Ru", "Ru", "Ru", "Ru", "Ru", "Ru", "Ru", "Ru", "Ru", "Ru", "Ru", "Ru", "Ru", "Ru", "Ru", "Ru", "Ru", "Ru", "Ru", "Ru", "Ru", "Ru", "Ru", "Ru", "Ru", "Ru", "Ru", "Ru", "Ru", "Ru", "Ru", "Ru", "Ru", "Ru", "Ru", "Ru", "Ru", "Ru", "Ru", "Ru", "Ru", "Ru", "Ru", "Ru"], "cell": [[8.5232, 0.0, 0.0], [0.0, 7.153318, 0.0], [1.70464, 0.0, 19.963102]], "positions": [[2.792211, 2.472459, 15.392995], [4.822716, 0.779153, 15.728941], [2.798477, 4.811982, 16.429762], [4.915099, 3.320113, 16.629312], [2.728596, 0.268308, 17.121562], [4.896452, 5.932498, 17.463828], [2.753631, 2.796354, 18.079445], [4.882415, 1.292762, 18.337045], [2.774023, 5.394036, 18.958992], [4.892538, 3.845972, 19.22796], [2.756122, 0.776719, 19.83374], [3.191797, 6.39916, 0.168973], [1.052987, 3.331018, 0.765962], [3.175234, 1.78593, 1.046737], [1.057699, 5.871145, 1.661847], [3.19466, 4.378532, 1.917916], [1.061207, 1.239315, 2.520839], [3.210442, 6.900388, 2.864411], [1.027341, 3.849377, 3.352958], [3.157317, 2.358744, 3.582638], [1.117791, 6.403124, 4.273011], [3.148643, 4.744312, 4.616763], [1.880343, 6.051085, 14.586035], [4.111482, 4.355583, 14.253826], [1.868582, 1.237716, 13.548408], [4.01762, 6.896179, 13.351614], [1.943847, 3.844576, 12.855607], [4.036631, 2.354076, 12.518383], [1.919778, 6.372622, 11.903235], [4.048207, 4.86904, 11.645491], [1.89764, 1.81931, 11.006972], [4.039012, 0.266239, 10.750466], [1.916959, 4.34367, 10.144682], [4.039505, 2.815836, 9.848934], [1.915242, 6.887162, 9.23355], [4.065748, 5.360541, 8.988854], [1.900332, 2.29649, 8.383728], [4.0371, 0.802616, 8.093731], [1.926382, 4.845898, 7.494467], [4.021755, 3.32617, 7.14779], [1.922863, 0.258466, 6.643751], [4.095029, 5.920827, 6.459194], [1.796246, 2.754154, 5.736566], [4.062386, 1.11972, 5.394779], [7.052538, 2.474739, 15.394038], [9.083643, 0.778634, 15.72755], [7.061024, 4.813856, 16.428756], [9.176206, 3.318272, 16.628528], [6.9919, 0.26968, 17.122596], [9.158192, 5.931479, 17.464144], [7.013612, 2.795142, 18.078502], [9.145594, 1.29323, 18.336869], [7.03578, 5.394214, 18.957999], [9.153738, 3.843732, 19.223981], [7.013925, 0.774443, 19.830526], [7.454618, 6.400597, 0.165866], [5.312587, 3.326588, 0.768893], [7.434738, 1.781865, 1.035621], [5.321624, 5.878601, 1.655542], [7.448146, 4.378247, 1.911614], [5.320355, 1.236268, 2.520531], [7.471105, 6.907809, 2.871858], [5.289504, 3.854639, 3.371258], [7.408051, 2.363827, 3.56157], [5.36979, 6.399994, 4.27062], [7.426343, 4.709998, 4.580681], [6.140448, 6.050525, 14.588286], [8.376609, 4.351991, 14.251929], [6.135543, 1.235664, 13.551757], [8.281913, 6.892077, 13.351727], [6.204934, 3.844593, 12.861343], [8.298566, 2.353525, 12.510849], [6.181932, 6.369272, 11.903032], [8.312871, 4.86779, 11.642527], [6.158387, 1.814043, 11.025067], [8.302248, 0.266468, 10.754115], [6.177834, 4.345997, 10.155991], [8.297995, 2.817217, 9.848819], [6.175502, 6.909502, 9.248765], [8.3134, 5.355834, 8.982635], [6.159891, 2.293602, 8.358369], [8.301148, 0.799744, 8.103898], [6.177554, 4.819393, 7.494179], [8.246323, 3.323544, 7.1505], [6.190511, 0.270155, 6.652162], [8.340521, 5.90905, 6.453022], [6.097337, 2.835282, 5.745117], [8.264347, 1.102838, 5.428301]]}}, {"cell": "Σ7(21-30) tilt boundary with one Zn", "site": "in place of one Ru, 0.1 Å from site 1, 10 neighbours at 2.46–2.67 Å and the next at 3.53", "energy_from_the_grain_eV": -0.555, "k_mesh": [4, 5, 2], "energy_eV": -515802.3628470061, "stress_GPa": [[-1.904, -0.0055, -0.1478], [-0.0055, -1.179, -0.2137], [-0.1478, -0.2137, 0.8099]], "total_site_moment_bohr_magnetons": 0.0, "start_made_by": "relaxation in the learned potential PET-OMat", "start_angstrom": {"symbols": ["Ru", "Ru", "Zn", "Ru", "Ru", "Ru", "Ru", "Ru", "Ru", "Ru", "Ru", "Ru", "Ru", "Ru", "Ru", "Ru", "Ru", "Ru", "Ru", "Ru", "Ru", "Ru", "Ru", "Ru", "Ru", "Ru", "Ru", "Ru", "Ru", "Ru", "Ru", "Ru", "Ru", "Ru", "Ru", "Ru", "Ru", "Ru", "Ru", "Ru", "Ru", "Ru", "Ru", "Ru", "Ru", "Ru", "Ru", "Ru", "Ru", "Ru", "Ru", "Ru", "Ru", "Ru", "Ru", "Ru", "Ru", "Ru", "Ru", "Ru", "Ru", "Ru", "Ru", "Ru", "Ru", "Ru", "Ru", "Ru", "Ru", "Ru", "Ru", "Ru", "Ru", "Ru", "Ru", "Ru", "Ru", "Ru", "Ru", "Ru", "Ru", "Ru", "Ru", "Ru", "Ru", "Ru", "Ru", "Ru"], "cell": [[8.5232, 0.0, 0.0], [0.0, 7.153318, 0.0], [1.70464, 0.0, 19.963102]], "positions": [[2.783431, 2.515215, 15.340215], [4.811822, 0.785081, 15.728989], [2.812765, 4.834435, 16.512464], [4.943974, 3.320439, 16.621381], [2.723521, 0.293822, 17.090698], [4.933903, 5.927941, 17.443698], [2.762616, 2.76897, 18.089118], [4.891069, 1.29275, 18.335823], [2.772838, 5.392448, 18.994373], [4.899733, 3.84581, 19.208783], [2.759267, 0.774939, 19.81337], [3.20129, 6.398895, 0.157979], [1.05948, 3.330043, 0.756504], [3.179601, 1.781066, 1.032665], [1.068802, 5.879332, 1.640271], [3.20076, 4.373676, 1.912942], [1.05632, 1.239486, 2.527012], [3.221517, 6.901122, 2.867554], [1.036606, 3.852876, 3.362512], [3.151367, 2.356401, 3.568031], [1.130462, 6.395871, 4.267593], [3.158279, 4.697149, 4.60167], [1.842498, 6.074344, 14.625662], [4.113539, 4.343546, 14.28219], [1.879734, 1.217403, 13.56402], [4.004204, 6.875363, 13.368338], [1.939458, 3.841999, 12.878001], [4.027968, 2.351647, 12.517558], [1.910011, 6.36249, 11.913151], [4.03973, 4.859367, 11.647618], [1.8886, 1.810426, 11.03304], [4.029369, 0.264226, 10.765699], [1.908154, 4.345798, 10.152658], [4.027627, 2.817638, 9.855083], [1.906619, 6.90155, 9.25459], [4.04646, 5.35324, 8.984735], [1.895914, 2.298543, 8.36111], [4.026117, 0.796309, 8.10225], [1.909696, 4.815557, 7.491145], [4.00352, 3.321967, 7.146225], [1.92811, 0.272845, 6.650913], [4.071176, 5.932084, 6.447098], [1.836244, 2.817985, 5.747179], [4.067667, 1.120149, 5.414085], [7.0597, 2.473335, 15.381285], [9.054903, 0.768526, 15.735084], [7.067489, 4.808956, 16.419658], [9.184897, 3.327977, 16.605935], [6.987704, 0.2757, 17.117489], [9.153972, 5.936775, 17.43309], [7.026539, 2.795737, 18.069851], [9.143611, 1.296115, 18.331503], [7.042571, 5.392093, 18.952244], [9.161747, 3.845883, 19.211121], [7.023345, 0.774809, 19.828076], [7.453502, 6.402696, 0.160738], [5.319482, 3.330765, 0.75888], [7.43993, 1.784173, 1.032399], [5.330158, 5.8785, 1.653041], [7.459356, 4.373899, 1.91193], [5.318, 1.240824, 2.529746], [7.485825, 6.901241, 2.867882], [5.298277, 3.850443, 3.363072], [7.417049, 2.357455, 3.568017], [5.390203, 6.395736, 4.267724], [7.420586, 4.698318, 4.601747], [6.131621, 6.055914, 14.594387], [8.356291, 4.36265, 14.244728], [6.120787, 1.233189, 13.552149], [8.268897, 6.89755, 13.351076], [6.191777, 3.845871, 12.85777], [8.290296, 2.34997, 12.528736], [6.171736, 6.366432, 11.907398], [8.304069, 4.860504, 11.644467], [6.15109, 1.812278, 11.02392], [8.293089, 0.263111, 10.759174], [6.168559, 4.345996, 10.151637], [8.291747, 2.817817, 9.855863], [6.166415, 6.90136, 9.251664], [8.308225, 5.355, 8.981847], [6.157376, 2.299061, 8.360257], [8.288662, 0.796244, 8.10149], [6.170545, 4.815425, 7.487952], [8.265201, 3.321856, 7.146772], [6.189614, 0.272631, 6.650427], [8.333873, 5.931485, 6.447399], [6.098647, 2.817624, 5.746238], [8.329705, 1.119189, 5.413792]]}, "relaxed_by_dft_angstrom": {"symbols": ["Ru", "Ru", "Zn", "Ru", "Ru", "Ru", "Ru", "Ru", "Ru", "Ru", "Ru", "Ru", "Ru", "Ru", "Ru", "Ru", "Ru", "Ru", "Ru", "Ru", "Ru", "Ru", "Ru", "Ru", "Ru", "Ru", "Ru", "Ru", "Ru", "Ru", "Ru", "Ru", "Ru", "Ru", "Ru", "Ru", "Ru", "Ru", "Ru", "Ru", "Ru", "Ru", "Ru", "Ru", "Ru", "Ru", "Ru", "Ru", "Ru", "Ru", "Ru", "Ru", "Ru", "Ru", "Ru", "Ru", "Ru", "Ru", "Ru", "Ru", "Ru", "Ru", "Ru", "Ru", "Ru", "Ru", "Ru", "Ru", "Ru", "Ru", "Ru", "Ru", "Ru", "Ru", "Ru", "Ru", "Ru", "Ru", "Ru", "Ru", "Ru", "Ru", "Ru", "Ru", "Ru", "Ru", "Ru", "Ru"], "cell": [[8.5232, 0.0, 0.0], [0.0, 7.153318, 0.0], [1.70464, 0.0, 19.963102]], "positions": [[2.762597, 2.524619, 15.357345], [4.81409, 0.791495, 15.724522], [2.821392, 4.837347, 16.529393], [4.930047, 3.337465, 16.618629], [2.724501, 0.292137, 17.105112], [4.930638, 5.934801, 17.447362], [2.756859, 2.773752, 18.089214], [4.886543, 1.30052, 18.328594], [2.767784, 5.392291, 19.002126], [4.896173, 3.847038, 19.212987], [2.757101, 0.782967, 19.807889], [3.194851, 6.404402, 0.158495], [1.056974, 3.339269, 0.754445], [3.174875, 1.785698, 1.033726], [1.06495, 5.879848, 1.636808], [3.19874, 4.378677, 1.909816], [1.05212, 1.242978, 2.535101], [3.218716, 6.901414, 2.868764], [1.036597, 3.853095, 3.363436], [3.155057, 2.359767, 3.56712], [1.128627, 6.397083, 4.266087], [3.158661, 4.699733, 4.598324], [1.860544, 6.068321, 14.631437], [4.112472, 4.332018, 14.284804], [1.890983, 1.210418, 13.572809], [4.006635, 6.863016, 13.370823], [1.941169, 3.838267, 12.869307], [4.035138, 2.343276, 12.508733], [1.913409, 6.354764, 11.907169], [4.043698, 4.852012, 11.642635], [1.889431, 1.802236, 11.034706], [4.035597, 0.257059, 10.764605], [1.913158, 4.3405, 10.155217], [4.029615, 2.810488, 9.851739], [1.909035, 6.898547, 9.255631], [4.049444, 5.348284, 8.986022], [1.897238, 2.290458, 8.360956], [4.028673, 0.790311, 8.103072], [1.910792, 4.810249, 7.489954], [4.005685, 3.316397, 7.146949], [1.928559, 0.267263, 6.651479], [4.07634, 5.927192, 6.447623], [1.837218, 2.816973, 5.74724], [4.06264, 1.118676, 5.417417], [7.049137, 2.478432, 15.380246], [9.068446, 0.776713, 15.732888], [7.065854, 4.828248, 16.414066], [9.16992, 3.351071, 16.60971], [6.987638, 0.28244, 17.11034], [9.147472, 5.941063, 17.438954], [7.020879, 2.806287, 18.067459], [9.14299, 1.304874, 18.32227], [7.039357, 5.39646, 18.954876], [9.152046, 3.844292, 19.217185], [7.019517, 0.781813, 19.82288], [7.449987, 6.408442, 0.16468], [5.315849, 3.331739, 0.756388], [7.437502, 1.788764, 1.031071], [5.326273, 5.881499, 1.652982], [7.456103, 4.380356, 1.910983], [5.314701, 1.244084, 2.526408], [7.483575, 6.900888, 2.868513], [5.297524, 3.854125, 3.363063], [7.413212, 2.359032, 3.565865], [5.387687, 6.39926, 4.264996], [7.422079, 4.698812, 4.597695], [6.135737, 6.054616, 14.582826], [8.366258, 4.365165, 14.239668], [6.11966, 1.231286, 13.547039], [8.279361, 6.887341, 13.356434], [6.189134, 3.844255, 12.864326], [8.297996, 2.345399, 12.533255], [6.177029, 6.360047, 11.903312], [8.308789, 4.854569, 11.642431], [6.154002, 1.805715, 11.022385], [8.297243, 0.256335, 10.759434], [6.173902, 4.340707, 10.150299], [8.29386, 2.810703, 9.85415], [6.169286, 6.895889, 9.251117], [8.311862, 5.351633, 8.982238], [6.160132, 2.293477, 8.359287], [8.290865, 0.790886, 8.101741], [6.172032, 4.810033, 7.491131], [8.267784, 3.318098, 7.149441], [6.188972, 0.270492, 6.649554], [8.334776, 5.927668, 6.447278], [6.098987, 2.817779, 5.746369], [8.328124, 1.119453, 5.41279]]}}, {"cell": "Σ7(21-30) tilt boundary with one Zn", "site": "in place of one Ru, 0.2 Å from site 3, 9 neighbours at 2.44–2.73 Å and the next at 3.22", "energy_from_the_grain_eV": -0.133, "k_mesh": [4, 5, 2], "energy_eV": -515801.941257378, "stress_GPa": [[-2.1318, 0.1647, -0.1413], [0.1647, -1.2744, 0.0852], [-0.1413, 0.0852, -0.0797]], "total_site_moment_bohr_magnetons": 0.0, "start_made_by": "relaxation in the learned potential PET-OMat", "start_angstrom": {"symbols": ["Ru", "Ru", "Ru", "Ru", "Ru", "Ru", "Ru", "Ru", "Ru", "Ru", "Ru", "Ru", "Ru", "Ru", "Ru", "Ru", "Ru", "Ru", "Ru", "Ru", "Ru", "Ru", "Ru", "Ru", "Ru", "Ru", "Ru", "Ru", "Ru", "Ru", "Ru", "Ru", "Ru", "Ru", "Ru", "Ru", "Ru", "Ru", "Ru", "Ru", "Ru", "Ru", "Ru", "Ru", "Ru", "Ru", "Ru", "Ru", "Ru", "Ru", "Ru", "Ru", "Ru", "Ru", "Ru", "Ru", "Ru", "Ru", "Ru", "Ru", "Ru", "Ru", "Ru", "Ru", "Ru", "Zn", "Ru", "Ru", "Ru", "Ru", "Ru", "Ru", "Ru", "Ru", "Ru", "Ru", "Ru", "Ru", "Ru", "Ru", "Ru", "Ru", "Ru", "Ru", "Ru", "Ru", "Ru", "Ru"], "cell": [[8.5232, 0.0, 0.0], [0.0, 7.153318, 0.0], [1.70464, 0.0, 19.963102]], "positions": [[2.787038, 2.477206, 15.393953], [4.816416, 0.781185, 15.725173], [2.794449, 4.815782, 16.430084], [4.90989, 3.322998, 16.631625], [2.722517, 0.275427, 17.122434], [4.890835, 5.936628, 17.464465], [2.745186, 2.800602, 18.079534], [4.87585, 1.29779, 18.337469], [2.766507, 5.397949, 18.95972], [4.885467, 3.851553, 19.226311], [2.750382, 0.778304, 19.830455], [3.182685, 6.402839, 0.170716], [1.04972, 3.333911, 0.771405], [3.164024, 1.788972, 1.03694], [1.054579, 5.887448, 1.662365], [3.181393, 4.383152, 1.922806], [1.049987, 1.252579, 2.536562], [3.213281, 6.910617, 2.880796], [1.036892, 3.86033, 3.37406], [3.14394, 2.363543, 3.581586], [1.124624, 6.391131, 4.263703], [3.143044, 4.703656, 4.610395], [1.87659, 6.047207, 14.590332], [4.11286, 4.34925, 14.254176], [1.87833, 1.228796, 13.553333], [4.018601, 6.888002, 13.352491], [1.945213, 3.836956, 12.862139], [4.040565, 2.34574, 12.517661], [1.92177, 6.36231, 11.903878], [4.05366, 4.857713, 11.644834], [1.902538, 1.804213, 11.023678], [4.043656, 0.256749, 10.75635], [1.92148, 4.337149, 10.152118], [4.043338, 2.812493, 9.854006], [1.917145, 6.891581, 9.250364], [4.057566, 5.347175, 8.985074], [1.914008, 2.28576, 8.362404], [4.039664, 0.789374, 8.104953], [1.926088, 4.80117, 7.487768], [4.026479, 3.316854, 7.137495], [1.939241, 0.256896, 6.649107], [4.085219, 5.928975, 6.454583], [1.842703, 2.805285, 5.7598], [4.064574, 1.131444, 5.431715], [7.04851, 2.477231, 15.393042], [9.078805, 0.781569, 15.725668], [7.056085, 4.815479, 16.429208], [9.171884, 3.323732, 16.630808], [6.983945, 0.275189, 17.120605], [9.152683, 5.936417, 17.461288], [7.007685, 2.800557, 18.07857], [9.137936, 1.298838, 18.338741], [7.025768, 5.398497, 18.957209], [9.149511, 3.851978, 19.23389], [7.005179, 0.779782, 19.828173], [7.443489, 6.406684, 0.162533], [5.30095, 3.335219, 0.765161], [7.426364, 1.785934, 1.033937], [5.312738, 5.880107, 1.663222], [7.445404, 4.375188, 1.878428], [5.291658, 1.256389, 2.519666], [7.465566, 6.962194, 2.840873], [5.263091, 3.861113, 3.35829], [7.39299, 2.355154, 3.581419], [5.353907, 6.408301, 4.26079], [7.386874, 4.808755, 4.514414], [6.138158, 6.04759, 14.589846], [8.374313, 4.349733, 14.254192], [6.138954, 1.228945, 13.552152], [8.280187, 6.887706, 13.351673], [6.207544, 3.837322, 12.861361], [8.301922, 2.345044, 12.519414], [6.183875, 6.362206, 11.90352], [8.315648, 4.857812, 11.643606], [6.16482, 1.805151, 11.021394], [8.304483, 0.258047, 10.75617], [6.181782, 4.339514, 10.151068], [8.304864, 2.807779, 9.851905], [6.180755, 6.890292, 9.246865], [8.323978, 5.34229, 8.982742], [6.169926, 2.288091, 8.362861], [8.30076, 0.775757, 8.093713], [6.186752, 4.801493, 7.497358], [8.282633, 3.316269, 7.180201], [6.193532, 0.275711, 6.648225], [8.338113, 5.9306, 6.457926], [6.161889, 2.768395, 5.712939], [8.35299, 1.118627, 5.419748]]}, "relaxed_by_dft_angstrom": {"symbols": ["Ru", "Ru", "Ru", "Ru", "Ru", "Ru", "Ru", "Ru", "Ru", "Ru", "Ru", "Ru", "Ru", "Ru", "Ru", "Ru", "Ru", "Ru", "Ru", "Ru", "Ru", "Ru", "Ru", "Ru", "Ru", "Ru", "Ru", "Ru", "Ru", "Ru", "Ru", "Ru", "Ru", "Ru", "Ru", "Ru", "Ru", "Ru", "Ru", "Ru", "Ru", "Ru", "Ru", "Ru", "Ru", "Ru", "Ru", "Ru", "Ru", "Ru", "Ru", "Ru", "Ru", "Ru", "Ru", "Ru", "Ru", "Ru", "Ru", "Ru", "Ru", "Ru", "Ru", "Ru", "Ru", "Zn", "Ru", "Ru", "Ru", "Ru", "Ru", "Ru", "Ru", "Ru", "Ru", "Ru", "Ru", "Ru", "Ru", "Ru", "Ru", "Ru", "Ru", "Ru", "Ru", "Ru", "Ru", "Ru"], "cell": [[8.5232, 0.0, 0.0], [0.0, 7.153318, 0.0], [1.70464, 0.0, 19.963102]], "positions": [[2.784678, 2.476225, 15.39662], [4.817516, 0.77956, 15.726069], [2.80052, 4.815775, 16.431223], [4.910508, 3.320926, 16.628109], [2.725794, 0.275888, 17.126126], [4.893726, 5.936029, 17.465663], [2.748198, 2.799662, 18.080901], [4.879915, 1.298071, 18.335982], [2.77179, 5.397475, 18.959428], [4.891919, 3.848589, 19.227083], [2.758625, 0.77485, 19.829989], [3.190308, 6.398651, 0.168173], [1.053335, 3.332362, 0.767302], [3.168924, 1.786227, 1.040501], [1.066883, 5.884233, 1.659663], [3.185925, 4.379795, 1.911327], [1.054404, 1.246178, 2.54681], [3.223197, 6.906886, 2.889986], [1.06582, 3.850945, 3.368151], [3.162738, 2.358596, 3.585046], [1.131568, 6.37883, 4.272541], [3.160163, 4.698757, 4.611375], [1.873661, 6.042888, 14.590408], [4.111516, 4.347989, 14.252914], [1.877712, 1.225731, 13.553984], [4.016591, 6.884687, 13.353827], [1.940077, 3.838913, 12.864351], [4.034982, 2.348373, 12.516872], [1.916665, 6.363088, 11.90274], [4.048411, 4.859179, 11.644594], [1.892715, 1.805196, 11.026507], [4.038793, 0.26013, 10.758028], [1.914242, 4.337396, 10.151513], [4.035689, 2.813787, 9.856019], [1.90987, 6.890343, 9.253762], [4.048056, 5.348439, 8.989298], [1.905326, 2.289637, 8.364832], [4.028477, 0.792461, 8.107247], [1.910333, 4.800967, 7.4889], [4.019201, 3.326016, 7.139701], [1.927655, 0.252637, 6.652022], [4.08293, 5.923525, 6.463305], [1.841542, 2.80556, 5.760003], [4.043158, 1.127054, 5.451656], [7.04862, 2.475062, 15.392828], [9.081531, 0.782496, 15.725836], [7.056691, 4.814534, 16.429157], [9.172658, 3.32307, 16.627699], [6.987113, 0.275434, 17.120833], [9.155262, 5.936553, 17.453989], [7.010133, 2.798685, 18.078509], [9.141588, 1.300531, 18.339696], [7.032496, 5.3965, 18.954926], [9.154547, 3.852889, 19.23223], [7.009343, 0.776974, 19.824447], [7.451098, 6.404314, 0.160411], [5.309157, 3.331845, 0.764835], [7.435191, 1.788545, 1.031329], [5.317066, 5.873906, 1.658165], [7.452419, 4.371945, 1.87454], [5.308553, 1.249107, 2.513227], [7.465356, 6.95212, 2.829691], [5.272851, 3.866129, 3.366584], [7.390887, 2.355773, 3.581277], [5.367865, 6.408205, 4.27138], [7.426627, 4.807359, 4.472098], [6.139049, 6.04709, 14.588227], [8.371937, 4.351173, 14.252614], [6.131594, 1.229081, 13.551151], [8.278191, 6.889634, 13.350969], [6.204134, 3.838746, 12.864125], [8.297395, 2.346347, 12.526488], [6.180189, 6.364203, 11.903621], [8.308217, 4.860665, 11.642348], [6.158284, 1.806988, 11.023355], [8.299434, 0.260261, 10.755775], [6.173376, 4.341289, 10.148863], [8.299077, 2.80996, 9.850352], [6.16929, 6.892829, 9.247537], [8.315075, 5.346425, 8.980573], [6.16039, 2.290318, 8.359691], [8.290093, 0.782333, 8.089584], [6.177558, 4.807031, 7.518666], [8.276904, 3.312131, 7.195966], [6.182806, 0.281025, 6.645475], [8.320997, 5.936582, 6.444948], [6.155896, 2.807999, 5.703897], [8.347903, 1.130785, 5.417165]]}}, {"cell": "clean (11-22) twin boundary", "k_mesh": [5, 5, 2], "energy_eV": -471251.61963105586, "stress_GPa": [[1.8758, 0.0, -0.0], [0.0, 1.0378, 0.0626], [-0.0, 0.0626, -0.0302]], "total_site_moment_bohr_magnetons": 0.0, "start_made_by": "relaxation in the learned potential PET-OMat", "start_angstrom": {"symbols": ["Ru", "Ru", "Ru", "Ru", "Ru", "Ru", "Ru", "Ru", "Ru", "Ru", "Ru", "Ru", "Ru", "Ru", "Ru", "Ru", "Ru", "Ru", "Ru", "Ru", "Ru", "Ru", "Ru", "Ru", "Ru", "Ru", "Ru", "Ru", "Ru", "Ru", "Ru", "Ru", "Ru", "Ru", "Ru", "Ru", "Ru", "Ru", "Ru", "Ru", "Ru", "Ru", "Ru", "Ru", "Ru", "Ru", "Ru", "Ru", "Ru", "Ru", "Ru", "Ru", "Ru", "Ru", "Ru", "Ru", "Ru", "Ru", "Ru", "Ru", "Ru", "Ru", "Ru", "Ru", "Ru", "Ru", "Ru", "Ru", "Ru", "Ru", "Ru", "Ru", "Ru", "Ru", "Ru", "Ru", "Ru", "Ru", "Ru", "Ru"], "cell": [[4.682946, 5.046903, -0.0], [-4.682946, 5.046903, -0.0], [0.0, -1.429956, 23.09771]], "positions": [[1.936356, 5.600171, 18.012226], [-1.932537, 3.076719, 18.012226], [-0.398132, -0.16113, 19.093845], [0.40195, 2.362321, 19.093845], [1.94678, 4.169196, 20.263036], [-1.942961, 1.645745, 20.263036], [-0.384989, 3.447389, 21.38852], [0.388808, 0.923937, 21.38852], [-2.73082, 2.715819, 22.542495], [2.734638, 5.239271, 22.542495], [-0.389347, 8.474634, 0.574299], [0.393165, 5.951182, 0.574299], [1.956483, 2.696162, 1.728274], [-1.952665, 5.219613, 1.728274], [-0.394693, 7.021257, 2.853759], [-4.284434, 4.497806, 2.853759], [-2.739604, 6.30468, 4.02295], [2.743423, 3.781229, 4.02295], [-0.405117, 5.590282, 5.104569], [0.408935, 8.113734, 5.104569], [-0.401537, 6.307587, 16.762403], [0.405355, 3.784136, 16.762403], [1.936608, 5.595296, 15.511534], [2.750156, 3.071845, 15.511534], [-0.398147, 4.881123, 14.43096], [0.401965, 2.357672, 14.43096], [1.9464, 4.161735, 13.259635], [-1.942581, 1.638284, 13.259635], [-0.386938, 3.440941, 12.138965], [0.390757, 5.964393, 12.138965], [1.954535, 2.702609, 10.977829], [2.73223, 5.22606, 10.977829], [-0.395073, 1.981815, 9.85716], [0.398891, 4.505266, 9.85716], [1.943326, 6.30933, 8.685835], [2.743438, 3.785878, 8.685835], [-0.404865, 5.595157, 7.605261], [0.408683, 3.071705, 7.605261], [1.939936, 4.882866, 6.354392], [-1.936118, 7.406317, 6.354392], [-2.74659, 5.600171, 18.012226], [2.750408, 3.076719, 18.012226], [-0.398132, 4.885773, 19.093845], [0.40195, 7.409224, 19.093845], [-2.736166, 4.169196, 20.263036], [-1.942961, 6.692647, 20.263036], [4.297956, 3.447389, 21.38852], [0.388808, 5.97084, 21.38852], [1.952126, 2.715819, 22.542495], [-1.948308, 5.239271, 22.542495], [-0.389347, 3.427731, 0.574299], [0.393165, 0.904279, 0.574299], [1.956483, 7.743064, 1.728274], [2.730281, 5.219613, 1.728274], [-0.394693, 1.974354, 2.853759], [0.398511, 4.497806, 2.853759], [1.943341, 6.30468, 4.02295], [-1.939523, 3.781229, 4.02295], [-0.405117, 0.54338, 5.104569], [0.408935, 3.066831, 5.104569], [-0.401537, 1.260684, 16.762403], [-4.277591, 3.784136, 16.762403], [-2.746338, 5.595296, 15.511534], [-1.93279, 3.071845, 15.511534], [-0.398147, -0.16578, 14.43096], [0.401965, 7.404574, 14.43096], [-2.736546, 4.161735, 13.259635], [-1.942581, 6.685187, 13.259635], [-0.386938, 8.487844, 12.138965], [0.390757, 0.91749, 12.138965], [-2.728411, 2.702609, 10.977829], [-1.950716, 5.22606, 10.977829], [-0.395073, 7.028718, 9.85716], [-4.284054, 4.505266, 9.85716], [-2.73962, 6.30933, 8.685835], [-1.939508, 3.785878, 8.685835], [-0.404865, 0.548254, 7.605261], [0.408683, 8.118608, 7.605261], [-2.743009, 4.882866, 6.354392], [-1.936118, 2.359414, 6.354392]]}, "relaxed_by_dft_angstrom": {"symbols": ["Ru", "Ru", "Ru", "Ru", "Ru", "Ru", "Ru", "Ru", "Ru", "Ru", "Ru", "Ru", "Ru", "Ru", "Ru", "Ru", "Ru", "Ru", "Ru", "Ru", "Ru", "Ru", "Ru", "Ru", "Ru", "Ru", "Ru", "Ru", "Ru", "Ru", "Ru", "Ru", "Ru", "Ru", "Ru", "Ru", "Ru", "Ru", "Ru", "Ru", "Ru", "Ru", "Ru", "Ru", "Ru", "Ru", "Ru", "Ru", "Ru", "Ru", "Ru", "Ru", "Ru", "Ru", "Ru", "Ru", "Ru", "Ru", "Ru", "Ru", "Ru", "Ru", "Ru", "Ru", "Ru", "Ru", "Ru", "Ru", "Ru", "Ru", "Ru", "Ru", "Ru", "Ru", "Ru", "Ru", "Ru", "Ru", "Ru", "Ru"], "cell": [[4.682946, 5.046903, 0.0], [-4.682946, 5.046903, 0.0], [0.0, -1.429956, 23.09771]], "positions": [[1.939258, 5.599033, 18.01309], [-1.93544, 3.075581, 18.01309], [-0.406529, -0.155664, 19.085657], [0.410347, 2.367787, 19.085657], [1.948109, 4.169616, 20.267463], [-1.94429, 1.646165, 20.267463], [-0.388038, 3.449269, 21.385978], [0.391856, 0.925818, 21.385978], [-2.73107, 2.711311, 22.546359], [2.734889, 5.234763, 22.546359], [-0.389597, 8.479142, 0.570435], [0.393416, 5.95569, 0.570435], [1.953435, 2.694281, 1.730817], [-1.949617, 5.217732, 1.730817], [-0.393364, 7.020837, 2.849332], [-4.285763, 4.497385, 2.849332], [-2.748002, 6.299214, 4.031138], [2.75182, 3.775763, 4.031138], [-0.402215, 5.59142, 5.103704], [0.406033, 8.114872, 5.103704], [-0.407131, 6.328487, 16.761617], [0.41095, 3.805036, 16.761617], [1.941139, 5.592477, 15.512982], [2.745625, 3.069026, 15.512982], [-0.407214, 4.881771, 14.439165], [0.411032, 2.35832, 14.439165], [1.949992, 4.158378, 13.253565], [-1.946174, 1.634926, 13.253565], [-0.389799, 3.446224, 12.144681], [0.393618, 5.969675, 12.144681], [1.951674, 2.697327, 10.972114], [2.735091, 5.220778, 10.972114], [-0.391481, 1.985172, 9.86323], [0.395299, 4.508624, 9.86323], [1.934259, 6.308682, 8.67763], [2.752505, 3.78523, 8.67763], [-0.400334, 5.597976, 7.603812], [0.404152, 3.074524, 7.603812], [1.934342, 4.861966, 6.355178], [-1.930523, 7.385417, 6.355178], [-2.743688, 5.599033, 18.01309], [2.747506, 3.075581, 18.01309], [-0.406529, 4.891239, 19.085657], [0.410347, 7.41469, 19.085657], [-2.734837, 4.169616, 20.267463], [-1.94429, 6.693068, 20.267463], [4.294908, 3.449269, 21.385978], [0.391856, 5.972721, 21.385978], [1.951876, 2.711311, 22.546359], [-1.948057, 5.234763, 22.546359], [-0.389597, 3.432239, 0.570435], [0.393416, 0.908787, 0.570435], [1.953435, 7.741184, 1.730817], [2.733329, 5.217732, 1.730817], [-0.393364, 1.973934, 2.849332], [0.397183, 4.497385, 2.849332], [1.934944, 6.299214, 4.031138], [-1.931126, 3.775763, 4.031138], [-0.402215, 0.544517, 5.103704], [0.406033, 3.067969, 5.103704], [-0.407131, 1.281584, 16.761617], [-4.271996, 3.805036, 16.761617], [-2.741807, 5.592477, 15.512982], [-1.937321, 3.069026, 15.512982], [-0.407214, -0.165132, 14.439165], [0.411032, 7.405223, 14.439165], [-2.732954, 4.158378, 13.253565], [-1.946174, 6.681829, 13.253565], [-0.389799, 8.493127, 12.144681], [0.393618, 0.922772, 12.144681], [-2.731272, 2.697327, 10.972114], [-1.947855, 5.220778, 10.972114], [-0.391481, 7.032075, 9.86323], [-4.287647, 4.508624, 9.86323], [-2.748687, 6.308682, 8.67763], [-1.930441, 3.78523, 8.67763], [-0.400334, 0.551073, 7.603812], [0.404152, 8.121427, 7.603812], [-2.748604, 4.861966, 6.355178], [-1.930523, 2.338514, 6.355178]]}}, {"cell": "(11-22) twin boundary with one Zn", "site": "in place of one Ru, 0.1 Å from site 3, with like sites only 2.65 Å apart, 12 neighbours at 2.62–2.78 Å and the next at 3.75", "energy_from_the_grain_eV": -0.311, "k_mesh": [5, 5, 2], "energy_eV": -468686.38852691813, "stress_GPa": [[1.638, -0.0245, 0.0054], [-0.0245, 0.8754, 0.0678], [0.0054, 0.0678, -0.0085]], "total_site_moment_bohr_magnetons": 0.0, "start_made_by": "relaxation in the learned potential PET-OMat", "start_angstrom": {"symbols": ["Ru", "Ru", "Ru", "Ru", "Ru", "Ru", "Ru", "Ru", "Ru", "Ru", "Ru", "Ru", "Ru", "Ru", "Ru", "Ru", "Ru", "Ru", "Ru", "Ru", "Ru", "Ru", "Ru", "Ru", "Ru", "Ru", "Ru", "Ru", "Ru", "Ru", "Ru", "Ru", "Ru", "Ru", "Ru", "Ru", "Ru", "Ru", "Ru", "Ru", "Ru", "Ru", "Ru", "Ru", "Ru", "Ru", "Ru", "Ru", "Ru", "Ru", "Ru", "Ru", "Ru", "Ru", "Ru", "Ru", "Ru", "Ru", "Ru", "Ru", "Ru", "Zn", "Ru", "Ru", "Ru", "Ru", "Ru", "Ru", "Ru", "Ru", "Ru", "Ru", "Ru", "Ru", "Ru", "Ru", "Ru", "Ru", "Ru", "Ru"], "cell": [[4.682946, 5.046903, 0.0], [-4.682946, 5.046903, 0.0], [0.0, -1.429956, 23.09771]], "positions": [[1.944669, 5.600256, 18.024793], [-1.909464, 3.077403, 18.030958], [-0.40447, -0.138704, 19.096153], [0.417343, 2.367892, 19.078944], [1.949958, 4.172722, 20.275228], [-1.940731, 1.648706, 20.276761], [-0.383404, 3.454083, 21.391997], [0.397498, 0.93118, 21.394154], [-2.727046, 2.717256, 22.553398], [2.736418, 5.238881, 22.553011], [-0.385705, 8.482781, 0.574686], [0.397671, 5.958878, 0.576562], [1.956757, 2.69785, 1.736206], [-1.946375, 5.222097, 1.736138], [-0.390365, 7.024667, 2.853988], [-4.282757, 4.500769, 2.854256], [-2.745, 6.302858, 4.035852], [2.754813, 3.779426, 4.036194], [-0.398175, 5.59494, 5.108455], [0.408503, 8.118123, 5.108815], [-0.395478, 6.297788, 16.765683], [0.415562, 3.808433, 16.765944], [1.947578, 5.592441, 15.512144], [2.715054, 3.057991, 15.526069], [-0.398991, 4.888033, 14.439818], [0.416476, 2.356706, 14.455548], [1.951223, 4.160087, 13.255622], [-1.943396, 1.635561, 13.254295], [-0.38535, 3.449651, 12.148544], [0.395775, 5.977884, 12.15707], [1.954222, 2.697776, 10.978886], [2.736257, 5.223911, 10.975796], [-0.388476, 1.988594, 9.867119], [0.398955, 4.5101, 9.867153], [1.937006, 6.31126, 8.682605], [2.755342, 3.787692, 8.682575], [-0.397074, 5.601186, 7.609455], [0.407226, 3.077414, 7.608141], [1.937779, 4.864927, 6.359424], [-1.927539, 7.387324, 6.360003], [-2.740844, 5.606364, 18.020049], [2.717828, 3.065581, 18.009045], [-0.397773, 4.89901, 19.095216], [0.422396, 7.405208, 19.111513], [-2.729136, 4.169268, 20.267265], [-1.941431, 6.696558, 20.274005], [4.295426, 3.456762, 21.394874], [0.394496, 5.982569, 21.383666], [1.95475, 2.712523, 22.54907], [-1.945336, 5.23843, 22.548751], [-0.386541, 3.436599, 0.57601], [0.396428, 0.912932, 0.575082], [1.956407, 7.745086, 1.735734], [2.735937, 5.221317, 1.735524], [-0.390349, 1.977199, 2.854539], [0.400054, 4.500531, 2.854048], [1.93801, 6.302768, 4.036166], [-1.928289, 3.779588, 4.036389], [-0.398352, 0.547865, 5.108427], [0.408497, 3.071292, 5.108816], [-0.40221, 1.296192, 16.766321], [-4.247531, 3.739599, 16.765417], [-2.739191, 5.600168, 15.515862], [-1.913453, 3.069182, 15.506105], [-0.404882, -0.150775, 14.439165], [0.422861, 7.393647, 14.422585], [-2.727741, 4.157219, 13.263909], [-1.943836, 6.683518, 13.25602], [-0.389481, 8.499877, 12.145557], [0.398981, 0.926716, 12.146817], [-2.727618, 2.702649, 10.975], [-1.945343, 5.223084, 10.979858], [-0.387637, 7.034814, 9.868484], [-4.285193, 4.51089, 9.868517], [-2.745622, 6.310999, 8.682404], [-1.92699, 3.788257, 8.682096], [-0.397054, 0.553895, 7.608952], [0.407318, 8.124254, 7.608055], [-2.745283, 4.864972, 6.359993], [-1.927661, 2.340718, 6.359818]]}, "relaxed_by_dft_angstrom": {"symbols": ["Ru", "Ru", "Ru", "Ru", "Ru", "Ru", "Ru", "Ru", "Ru", "Ru", "Ru", "Ru", "Ru", "Ru", "Ru", "Ru", "Ru", "Ru", "Ru", "Ru", "Ru", "Ru", "Ru", "Ru", "Ru", "Ru", "Ru", "Ru", "Ru", "Ru", "Ru", "Ru", "Ru", "Ru", "Ru", "Ru", "Ru", "Ru", "Ru", "Ru", "Ru", "Ru", "Ru", "Ru", "Ru", "Ru", "Ru", "Ru", "Ru", "Ru", "Ru", "Ru", "Ru", "Ru", "Ru", "Ru", "Ru", "Ru", "Ru", "Ru", "Ru", "Zn", "Ru", "Ru", "Ru", "Ru", "Ru", "Ru", "Ru", "Ru", "Ru", "Ru", "Ru", "Ru", "Ru", "Ru", "Ru", "Ru", "Ru", "Ru"], "cell": [[4.682946, 5.046903, 0.0], [-4.682946, 5.046903, 0.0], [0.0, -1.429956, 23.09771]], "positions": [[1.948215, 5.600255, 18.017691], [-1.90963, 3.072714, 18.026813], [-0.402935, -0.135518, 19.09798], [0.415287, 2.363363, 19.064387], [1.949845, 4.170085, 20.271918], [-1.947593, 1.64901, 20.278935], [-0.382947, 3.452186, 21.389634], [0.398779, 0.926697, 21.395993], [-2.726732, 2.721229, 22.553688], [2.736279, 5.239231, 22.550643], [-0.386024, 8.483683, 0.576527], [0.397049, 5.96092, 0.579868], [1.955986, 2.699572, 1.734514], [-1.948174, 5.22292, 1.735452], [-0.390593, 7.02533, 2.853484], [-4.28386, 4.50119, 2.854782], [-2.746129, 6.300564, 4.033741], [2.753259, 3.778605, 4.036262], [-0.399509, 5.594118, 5.110958], [0.407867, 8.117943, 5.109022], [-0.393382, 6.302342, 16.766498], [0.407552, 3.812414, 16.766106], [1.950952, 5.592773, 15.517926], [2.722848, 3.06488, 15.524219], [-0.397517, 4.883365, 14.440099], [0.416972, 2.353858, 14.470327], [1.951318, 4.157446, 13.258], [-1.948101, 1.635584, 13.251385], [-0.384745, 3.447383, 12.150997], [0.39516, 5.975912, 12.16507], [1.952727, 2.694922, 10.981081], [2.735533, 5.22503, 10.977204], [-0.389703, 1.989185, 9.866219], [0.399342, 4.512774, 9.865469], [1.936018, 6.309162, 8.684697], [2.756385, 3.788937, 8.684819], [-0.399587, 5.599984, 7.609851], [0.405801, 3.077166, 7.609129], [1.937991, 4.865743, 6.359795], [-1.929385, 7.389238, 6.359892], [-2.732012, 5.605587, 18.025861], [2.723869, 3.072799, 18.010967], [-0.396327, 4.894434, 19.094481], [0.414675, 7.404465, 19.108887], [-2.728508, 4.163818, 20.264042], [-1.939897, 6.69676, 20.273165], [4.296703, 3.457229, 21.393297], [0.392917, 5.981046, 21.374238], [1.952017, 2.710584, 22.548187], [-1.946594, 5.242857, 22.546358], [-0.38785, 3.437433, 0.577331], [0.396372, 0.909575, 0.571707], [1.955876, 7.743214, 1.733787], [2.736958, 5.222757, 1.735118], [-0.389765, 1.978622, 2.85399], [0.398793, 4.501205, 2.854159], [1.937655, 6.303906, 4.036211], [-1.927762, 3.780871, 4.036723], [-0.401066, 0.548342, 5.108119], [0.409314, 3.070669, 5.108617], [-0.389736, 1.291587, 16.766943], [-4.254378, 3.747108, 16.767638], [-2.729847, 5.59747, 15.509556], [-1.911422, 3.064393, 15.507637], [-0.402565, -0.145044, 14.43772], [0.416486, 7.394819, 14.42556], [-2.72676, 4.151723, 13.265983], [-1.940954, 6.685173, 13.257204], [-0.388081, 8.498849, 12.146514], [0.400043, 0.921738, 12.143518], [-2.727058, 2.707614, 10.974063], [-1.945706, 5.22909, 10.982156], [-0.38776, 7.036858, 9.867458], [-4.285458, 4.509881, 9.871978], [-2.746365, 6.312516, 8.683801], [-1.929288, 3.787662, 8.683336], [-0.397278, 0.552784, 7.607143], [0.407099, 8.123191, 7.608784], [-2.745352, 4.865631, 6.36121], [-1.928708, 2.34274, 6.359047]]}}, {"cell": "(11-22) twin boundary with one Zn", "site": "in place of one Ru, 0.0 Å from site 1, with like sites only 2.50 Å apart, 11 neighbours at 2.54–2.77 Å and the next at 3.65", "energy_from_the_grain_eV": -0.268, "k_mesh": [5, 5, 2], "energy_eV": -468686.3457896462, "stress_GPa": [[1.9004, -0.0624, 0.0266], [-0.0624, 0.993, 0.3041], [0.0266, 0.3041, -0.0763]], "total_site_moment_bohr_magnetons": 0.0, "start_made_by": "relaxation in the learned potential PET-OMat", "start_angstrom": {"symbols": ["Ru", "Ru", "Ru", "Ru", "Ru", "Ru", "Ru", "Ru", "Ru", "Ru", "Ru", "Ru", "Ru", "Ru", "Ru", "Ru", "Ru", "Ru", "Ru", "Ru", "Ru", "Ru", "Ru", "Ru", "Ru", "Ru", "Ru", "Ru", "Ru", "Ru", "Ru", "Ru", "Ru", "Ru", "Ru", "Ru", "Ru", "Ru", "Ru", "Ru", "Ru", "Ru", "Ru", "Ru", "Ru", "Ru", "Ru", "Ru", "Ru", "Ru", "Ru", "Ru", "Ru", "Ru", "Ru", "Ru", "Ru", "Ru", "Ru", "Ru", "Ru", "Ru", "Ru", "Ru", "Ru", "Ru", "Ru", "Ru", "Ru", "Ru", "Ru", "Ru", "Ru", "Ru", "Ru", "Ru", "Zn", "Ru", "Ru", "Ru"], "cell": [[4.682946, 5.046903, 0.0], [-4.682946, 5.046903, 0.0], [0.0, -1.429956, 23.09771]], "positions": [[1.942348, 5.602018, 18.018464], [-1.930908, 3.078955, 18.017725], [-0.402698, -0.15178, 19.091318], [0.414163, 2.37105, 19.089856], [1.951955, 4.173724, 20.272234], [-1.940434, 1.65082, 20.271901], [-0.384397, 3.454536, 21.390214], [0.395535, 0.930653, 21.391312], [-2.726288, 2.71655, 22.551653], [2.739081, 5.239931, 22.550925], [-0.385764, 8.484933, 0.575149], [0.397213, 5.961743, 0.574845], [1.959631, 2.700909, 1.735882], [-1.945081, 5.223954, 1.736134], [-0.386197, 7.026529, 2.855553], [-4.281382, 4.501634, 2.853561], [-2.743378, 6.303619, 4.037999], [2.75701, 3.782076, 4.036175], [-0.400895, 5.598726, 5.106865], [0.41376, 8.122828, 5.111674], [-0.403577, 6.329523, 16.766299], [0.414633, 3.804702, 16.766045], [1.944781, 5.5899, 15.518434], [2.74838, 3.067739, 15.51836], [-0.40494, 4.881315, 14.445104], [0.413172, 2.357167, 14.4438], [1.953893, 4.156442, 13.256559], [-1.944163, 1.630279, 13.260419], [-0.384114, 3.438081, 12.140095], [0.395657, 5.964083, 12.148836], [1.953189, 2.691903, 10.977805], [2.739419, 5.22115, 10.969168], [-0.400938, 2.002067, 9.897101], [0.400982, 4.50374, 9.866657], [1.919169, 6.319251, 8.697279], [2.752342, 3.762481, 8.690844], [-0.3987, 5.590209, 7.610614], [0.391062, 3.082071, 7.586998], [1.927631, 4.859097, 6.332897], [-1.924061, 7.38793, 6.372281], [-2.740708, 5.602104, 18.018055], [2.752343, 3.079079, 18.01777], [-0.402713, 4.894902, 19.091579], [0.413879, 7.417749, 19.089774], [-2.731393, 4.173743, 20.272093], [-1.940501, 6.697365, 20.271989], [4.298599, 3.453881, 21.390888], [0.395882, 5.977766, 21.391112], [1.955777, 2.716603, 22.551533], [-1.944009, 5.240252, 22.550097], [-0.38588, 3.437737, 0.574906], [0.397299, 0.915136, 0.575434], [1.956104, 7.751274, 1.735679], [2.73664, 5.22359, 1.735236], [-0.385595, 1.974271, 2.858918], [0.401902, 4.502032, 2.85103], [1.941167, 6.30198, 4.041275], [-1.928041, 3.779408, 4.022455], [-0.386535, 0.548577, 5.094847], [0.405743, 3.081653, 5.107084], [-0.403787, 1.282142, 16.767579], [-4.268235, 3.805507, 16.766752], [-2.737762, 5.592026, 15.517304], [-1.933647, 3.067659, 15.51733], [-0.403955, -0.166786, 14.443221], [0.414752, 7.402312, 14.445613], [-2.728821, 4.155963, 13.260457], [-1.942559, 6.6812, 13.2542], [-0.389107, 8.489646, 12.153992], [0.397771, 0.914861, 12.155694], [-2.727702, 2.694233, 10.980524], [-1.944978, 5.216118, 10.981936], [-0.39143, 7.024497, 9.852664], [-4.290243, 4.482417, 9.878331], [-2.715697, 6.314217, 8.694416], [-1.930036, 3.787177, 8.678921], [-0.383655, 0.56506, 7.627956], [0.419351, 8.110174, 7.617717], [-2.741366, 4.878348, 6.34493], [-1.929041, 2.345738, 6.347238]]}, "relaxed_by_dft_angstrom": {"symbols": ["Ru", "Ru", "Ru", "Ru", "Ru", "Ru", "Ru", "Ru", "Ru", "Ru", "Ru", "Ru", "Ru", "Ru", "Ru", "Ru", "Ru", "Ru", "Ru", "Ru", "Ru", "Ru", "Ru", "Ru", "Ru", "Ru", "Ru", "Ru", "Ru", "Ru", "Ru", "Ru", "Ru", "Ru", "Ru", "Ru", "Ru", "Ru", "Ru", "Ru", "Ru", "Ru", "Ru", "Ru", "Ru", "Ru", "Ru", "Ru", "Ru", "Ru", "Ru", "Ru", "Ru", "Ru", "Ru", "Ru", "Ru", "Ru", "Ru", "Ru", "Ru", "Ru", "Ru", "Ru", "Ru", "Ru", "Ru", "Ru", "Ru", "Ru", "Ru", "Ru", "Ru", "Ru", "Ru", "Ru", "Zn", "Ru", "Ru", "Ru"], "cell": [[4.682946, 5.046903, 0.0], [-4.682946, 5.046903, 0.0], [0.0, -1.429956, 23.09771]], "positions": [[1.944389, 5.601348, 18.015832], [-1.930854, 3.079564, 18.019128], [-0.4028, -0.152558, 19.090335], [0.415518, 2.371662, 19.091141], [1.954073, 4.173985, 20.272291], [-1.94202, 1.650903, 20.27089], [-0.383434, 3.455486, 21.389031], [0.396664, 0.931754, 21.390989], [-2.726386, 2.718751, 22.552328], [2.739158, 5.241446, 22.551953], [-0.382878, 8.486852, 0.573505], [0.397711, 5.963039, 0.57512], [1.960461, 2.703119, 1.734613], [-1.942616, 5.227787, 1.734142], [-0.388449, 7.031411, 2.85387], [-4.281274, 4.504547, 2.857285], [-2.736376, 6.314004, 4.038762], [2.759293, 3.78695, 4.031532], [-0.397537, 5.596188, 5.10746], [0.416785, 8.123745, 5.112312], [-0.40345, 6.327392, 16.76615], [0.413045, 3.804396, 16.767878], [1.944438, 5.587638, 15.517975], [2.748571, 3.065241, 15.516604], [-0.404428, 4.875072, 14.449], [0.412329, 2.354429, 14.443999], [1.952495, 4.15099, 13.258803], [-1.944164, 1.624193, 13.262427], [-0.383734, 3.436856, 12.12676], [0.394081, 5.959248, 12.146766], [1.951179, 2.688093, 10.981552], [2.735863, 5.226016, 10.973784], [-0.403884, 1.993176, 9.89141], [0.402168, 4.49789, 9.861476], [1.925755, 6.316322, 8.701863], [2.750539, 3.749936, 8.700784], [-0.395214, 5.580813, 7.602591], [0.38717, 3.074169, 7.572475], [1.946323, 4.87101, 6.342342], [-1.916583, 7.395466, 6.374771], [-2.740091, 5.600639, 18.016447], [2.751421, 3.0779, 18.016525], [-0.402469, 4.893511, 19.093409], [0.414329, 7.416638, 19.089636], [-2.730416, 4.175287, 20.273031], [-1.941075, 6.697235, 20.271812], [4.299873, 3.454501, 21.390495], [0.397305, 5.978274, 21.392225], [1.95531, 2.718004, 22.55174], [-1.942666, 5.241356, 22.549616], [-0.386078, 3.436475, 0.571276], [0.397175, 0.918312, 0.578152], [1.957727, 7.759098, 1.739833], [2.737564, 5.221953, 1.734462], [-0.384595, 1.975232, 2.863535], [0.402771, 4.506537, 2.850263], [1.939298, 6.307493, 4.041038], [-1.925922, 3.784078, 4.025031], [-0.391503, 0.553357, 5.090595], [0.406228, 3.090985, 5.1065], [-0.402506, 1.281039, 16.768724], [-4.269318, 3.802313, 16.769445], [-2.739342, 5.589374, 15.516273], [-1.934582, 3.066661, 15.517118], [-0.405243, -0.162758, 14.440094], [0.413562, 7.401981, 14.447325], [-2.73075, 4.154136, 13.261193], [-1.94345, 6.683598, 13.252674], [-0.389745, 8.484338, 12.156987], [0.39847, 0.909327, 12.155817], [-2.728197, 2.687477, 10.988606], [-1.947814, 5.213085, 10.982373], [-0.392665, 7.025706, 9.844018], [-4.293276, 4.480069, 9.874695], [-2.713926, 6.318812, 8.702283], [-1.937898, 3.797689, 8.675666], [-0.392029, 0.549512, 7.630376], [0.421678, 8.098136, 7.623237], [-2.755952, 4.887594, 6.341008], [-1.936229, 2.360864, 6.3481]]}}, {"cell": "(11-22) twin boundary with one Zn", "site": "in place of one Ru, 0.0 Å from site 2, with like sites only 2.65 Å apart, 12 neighbours at 2.64–2.74 Å and the next at 3.73", "energy_from_the_grain_eV": -0.144, "k_mesh": [5, 5, 2], "energy_eV": -468686.22158597206, "stress_GPa": [[1.9333, 0.0244, -0.033], [0.0244, 0.9502, 0.281], [-0.033, 0.281, -0.2361]], "total_site_moment_bohr_magnetons": 0.0, "start_made_by": "relaxation in the learned potential PET-OMat", "start_angstrom": {"symbols": ["Ru", "Ru", "Ru", "Ru", "Ru", "Ru", "Ru", "Ru", "Ru", "Ru", "Ru", "Ru", "Ru", "Ru", "Ru", "Ru", "Ru", "Ru", "Ru", "Ru", "Ru", "Ru", "Ru", "Ru", "Ru", "Ru", "Ru", "Ru", "Ru", "Ru", "Ru", "Ru", "Ru", "Ru", "Ru", "Ru", "Ru", "Ru", "Ru", "Ru", "Ru", "Ru", "Ru", "Ru", "Ru", "Ru", "Ru", "Ru", "Ru", "Ru", "Ru", "Ru", "Ru", "Ru", "Ru", "Ru", "Ru", "Ru", "Ru", "Ru", "Ru", "Ru", "Ru", "Ru", "Zn", "Ru", "Ru", "Ru", "Ru", "Ru", "Ru", "Ru", "Ru", "Ru", "Ru", "Ru", "Ru", "Ru", "Ru", "Ru"], "cell": [[4.682946, 5.046903, 0.0], [-4.682946, 5.046903, 0.0], [0.0, -1.429956, 23.09771]], "positions": [[1.95242, 5.596633, 18.016675], [-1.928751, 3.081835, 18.02172], [-0.406173, -0.156666, 19.099701], [0.408993, 2.363565, 19.090844], [1.951043, 4.166631, 20.271731], [-1.941061, 1.648311, 20.273215], [-0.383624, 3.449188, 21.39278], [0.395547, 0.924968, 21.393328], [-2.727013, 2.711038, 22.552152], [2.738982, 5.234488, 22.551386], [-0.385356, 8.47956, 0.576565], [0.39733, 5.955422, 0.576268], [1.957258, 2.695451, 1.736128], [-1.945821, 5.218763, 1.736024], [-0.389628, 7.021902, 2.854874], [-4.281701, 4.498263, 2.854117], [-2.744274, 6.301115, 4.035859], [2.75558, 3.777934, 4.035627], [-0.397321, 5.593478, 5.10749], [0.409987, 8.116722, 5.108527], [-0.40926, 6.324729, 16.743991], [0.409171, 3.79991, 16.770638], [1.914677, 5.609603, 15.537268], [2.736116, 3.036757, 15.513349], [-0.40275, 4.88915, 14.439869], [0.422252, 2.38561, 14.428115], [1.945159, 4.154546, 13.24302], [-1.947277, 1.654928, 13.241808], [-0.389247, 3.453717, 12.161998], [0.397397, 5.974994, 12.146098], [1.955817, 2.704439, 10.96961], [2.738696, 5.2222, 10.981035], [-0.389683, 1.991324, 9.861169], [0.397076, 4.515626, 9.867744], [1.939179, 6.313942, 8.682276], [2.755995, 3.791986, 8.678992], [-0.396214, 5.602999, 7.607529], [0.408672, 3.080276, 7.606124], [1.938571, 4.86568, 6.358292], [-1.925808, 7.38749, 6.35997], [-2.747492, 5.599015, 18.02448], [2.764489, 3.074893, 18.009324], [-0.400161, 4.889362, 19.099125], [0.415769, 7.416343, 19.087504], [-2.729838, 4.171039, 20.27413], [-1.93883, 6.692089, 20.270802], [4.299002, 3.446902, 21.394455], [0.396891, 5.970995, 21.39436], [1.956092, 2.711303, 22.55095], [-1.944139, 5.235754, 22.552324], [-0.385846, 3.432113, 0.576774], [0.397611, 0.908999, 0.576535], [1.957412, 7.742039, 1.736152], [2.737244, 5.218449, 1.736045], [-0.389359, 1.975069, 2.854509], [0.401159, 4.498631, 2.853748], [1.938895, 6.301232, 4.035459], [-1.927107, 3.777797, 4.035835], [-0.397639, 0.546619, 5.107161], [0.409378, 3.070062, 5.10834], [-0.399718, 1.282183, 16.801696], [-4.252136, 3.77658, 16.803981], [-2.71665, 5.583078, 15.529987], [-1.926799, 3.065354, 15.503358], [-0.402642, -0.154623, 14.465153], [0.401633, 7.394936, 14.461451], [-2.714054, 4.162983, 13.251171], [-1.94882, 6.680489, 13.255179], [-0.396372, 8.486756, 12.12731], [0.392952, 0.949364, 12.134024], [-2.728982, 2.702995, 10.970051], [-1.943676, 5.225806, 10.969981], [-0.385848, 7.045561, 9.874209], [-4.281921, 4.517051, 9.861291], [-2.743925, 6.313469, 8.677642], [-1.925431, 3.787324, 8.683719], [-0.395982, 0.556078, 7.607194], [0.407927, 8.125786, 7.60757], [-2.743997, 4.865085, 6.35853], [-1.927147, 2.340672, 6.358145]]}, "relaxed_by_dft_angstrom": {"symbols": ["Ru", "Ru", "Ru", "Ru", "Ru", "Ru", "Ru", "Ru", "Ru", "Ru", "Ru", "Ru", "Ru", "Ru", "Ru", "Ru", "Ru", "Ru", "Ru", "Ru", "Ru", "Ru", "Ru", "Ru", "Ru", "Ru", "Ru", "Ru", "Ru", "Ru", "Ru", "Ru", "Ru", "Ru", "Ru", "Ru", "Ru", "Ru", "Ru", "Ru", "Ru", "Ru", "Ru", "Ru", "Ru", "Ru", "Ru", "Ru", "Ru", "Ru", "Ru", "Ru", "Ru", "Ru", "Ru", "Ru", "Ru", "Ru", "Ru", "Ru", "Ru", "Ru", "Ru", "Ru", "Zn", "Ru", "Ru", "Ru", "Ru", "Ru", "Ru", "Ru", "Ru", "Ru", "Ru", "Ru", "Ru", "Ru", "Ru", "Ru"], "cell": [[4.682946, 5.046903, 0.0], [-4.682946, 5.046903, 0.0], [0.0, -1.429956, 23.09771]], "positions": [[1.957177, 5.593899, 18.02037], [-1.929326, 3.075782, 18.024449], [-0.404852, -0.162092, 19.093906], [0.406432, 2.35938, 19.078745], [1.950365, 4.159792, 20.271986], [-1.942208, 1.644162, 20.278611], [-0.382465, 3.448588, 21.390429], [0.397404, 0.922255, 21.389393], [-2.727406, 2.708357, 22.551221], [2.739574, 5.234145, 22.551527], [-0.384359, 8.478, 0.574869], [0.398152, 5.954763, 0.575778], [1.957233, 2.694192, 1.736316], [-1.945528, 5.217336, 1.736149], [-0.388283, 7.022582, 2.856507], [-4.282189, 4.49903, 2.853317], [-2.743772, 6.300899, 4.035746], [2.755672, 3.777435, 4.033314], [-0.397335, 5.59467, 5.108401], [0.410484, 8.118872, 5.109154], [-0.40888, 6.323317, 16.742854], [0.416582, 3.797639, 16.768571], [1.918568, 5.620521, 15.54215], [2.735338, 3.030716, 15.512869], [-0.400088, 4.886388, 14.442818], [0.414568, 2.381924, 14.422067], [1.952859, 4.163774, 13.2537], [-1.940089, 1.663056, 13.240166], [-0.384974, 3.448458, 12.167053], [0.398806, 5.975749, 12.143981], [1.952475, 2.713507, 10.967846], [2.739969, 5.21669, 10.982982], [-0.392178, 1.995298, 9.859152], [0.395519, 4.521564, 9.868486], [1.937742, 6.319668, 8.68403], [2.753979, 3.798981, 8.677164], [-0.399945, 5.606699, 7.608209], [0.408122, 3.082065, 7.604559], [1.939226, 4.866406, 6.35719], [-1.926213, 7.388869, 6.361178], [-2.743175, 5.592952, 18.021541], [2.761799, 3.067284, 18.017547], [-0.400233, 4.889133, 19.104488], [0.417586, 7.415967, 19.084684], [-2.726028, 4.165789, 20.275726], [-1.937591, 6.686522, 20.272628], [4.299825, 3.448699, 21.395254], [0.397995, 5.96717, 21.394487], [1.957578, 2.709829, 22.550395], [-1.943663, 5.23476, 22.553605], [-0.384804, 3.431423, 0.577201], [0.397987, 0.907767, 0.575737], [1.957062, 7.741598, 1.736614], [2.737158, 5.216714, 1.736677], [-0.388483, 1.975364, 2.85373], [0.400733, 4.498258, 2.853726], [1.938712, 6.300522, 4.035658], [-1.926478, 3.778125, 4.035648], [-0.399611, 0.546167, 5.106151], [0.40847, 3.070177, 5.108695], [-0.389413, 1.279241, 16.785396], [-4.268351, 3.776912, 16.80108], [-2.733675, 5.592397, 15.526038], [-1.93387, 3.075461, 15.51284], [-0.397483, -0.159274, 14.45318], [0.40271, 7.39541, 14.468452], [-2.7234, 4.167109, 13.250162], [-1.950575, 6.678634, 13.255806], [-0.387732, 8.488543, 12.13015], [0.390029, 0.952086, 12.131885], [-2.72829, 2.706986, 10.968025], [-1.943783, 5.228898, 10.973025], [-0.386451, 7.043662, 9.884872], [-4.282148, 4.521296, 9.858515], [-2.745112, 6.315927, 8.677046], [-1.923662, 3.78211, 8.68736], [-0.395247, 0.553045, 7.606688], [0.404859, 8.127524, 7.605804], [-2.743567, 4.867393, 6.360378], [-1.92894, 2.343225, 6.359451]]}}, {"cell": "clean Σ7(0001) twist boundary", "k_mesh": [5, 5, 1], "energy_eV": -494812.4085025816, "stress_GPa": [[0.6578, 0.0154, 0.0758], [0.0154, 0.58, 0.4806], [0.0758, 0.4806, -0.583]], "total_site_moment_bohr_magnetons": 0.0, "start_made_by": "relaxation in the learned potential PET-OMat", "start_angstrom": {"symbols": ["Ru", "Ru", "Ru", "Ru", "Ru", "Ru", "Ru", "Ru", "Ru", "Ru", "Ru", "Ru", "Ru", "Ru", "Ru", "Ru", "Ru", "Ru", "Ru", "Ru", "Ru", "Ru", "Ru", "Ru", "Ru", "Ru", "Ru", "Ru", "Ru", "Ru", "Ru", "Ru", "Ru", "Ru", "Ru", "Ru", "Ru", "Ru", "Ru", "Ru", "Ru", "Ru", "Ru", "Ru", "Ru", "Ru", "Ru", "Ru", "Ru", "Ru", "Ru", "Ru", "Ru", "Ru", "Ru", "Ru", "Ru", "Ru", "Ru", "Ru", "Ru", "Ru", "Ru", "Ru", "Ru", "Ru", "Ru", "Ru", "Ru", "Ru", "Ru", "Ru", "Ru", "Ru", "Ru", "Ru", "Ru", "Ru", "Ru", "Ru", "Ru", "Ru", "Ru", "Ru"], "cell": [[6.75925, 2.341473, 0.0], [1.35185, 7.024419, 0.0], [0.225308, 2.809767, 25.827049]], "positions": [[0.902868, 3.211576, 22.634739], [6.273424, 4.771866, 20.570507], [2.272997, 5.568204, 22.641307], [0.995891, 4.755861, 20.528429], [3.634771, 7.895809, 22.659712], [2.262351, 7.191777, 20.583], [4.953037, 10.230827, 22.644286], [3.587868, 9.466134, 20.482817], [4.951775, 5.563034, 22.679891], [3.578474, 4.743721, 20.551294], [6.321469, 7.865378, 22.657082], [4.992962, 7.099325, 20.512741], [7.659033, 10.244788, 22.645814], [6.302421, 9.418321, 20.603267], [0.686711, 0.401295, 1.081702], [7.665914, 11.79725, 24.779835], [2.037118, 2.747386, 1.080806], [0.915997, 4.772589, 24.774962], [3.38613, 5.085299, 1.077103], [2.259016, 7.119687, 24.779676], [4.741876, 7.427949, 1.081066], [3.609691, 9.457248, 24.762253], [4.742724, 2.742212, 1.099537], [3.611227, 4.769961, 24.778631], [6.094287, 5.078427, 1.082655], [4.96678, 7.113478, 24.78574], [7.437415, 7.425723, 1.085965], [6.316775, 9.451075, 24.780367], [2.073836, 7.429092, 5.292091], [7.447708, 8.988986, 3.225661], [2.058842, 2.777042, 5.256673], [0.695641, 1.953935, 3.215358], [3.355308, 5.101786, 5.345286], [2.030174, 4.332796, 3.208727], [4.771797, 7.448068, 5.310386], [3.399852, 6.637977, 3.18046], [4.764372, 2.740607, 5.386003], [3.401707, 1.964692, 3.215275], [6.095573, 5.000514, 5.281654], [4.718445, 4.304192, 3.206577], [7.356886, 7.44464, 5.325313], [6.078654, 6.628881, 3.219114], [1.527866, 5.028132, 16.110754], [6.664718, 7.181141, 18.223745], [4.035603, 4.066397, 16.116173], [2.498455, 3.848061, 18.25843], [7.931295, 10.066205, 16.132493], [6.378504, 9.893301, 18.171444], [3.668701, 6.715937, 16.137154], [2.118374, 6.446765, 18.192878], [6.184978, 5.710265, 16.138042], [4.672639, 5.524188, 18.300774], [3.288831, 9.412189, 16.096887], [0.430285, 2.116533, 18.216664], [5.777623, 8.407314, 16.131516], [4.251338, 8.155354, 18.227038], [1.547048, 5.052375, 11.862162], [6.749485, 7.171768, 13.999498], [4.0543, 4.053639, 11.860983], [2.508498, 3.827598, 13.985798], [7.913766, 10.072383, 11.869683], [6.371462, 9.851587, 13.999765], [3.662779, 6.722991, 11.852136], [2.12053, 6.497933, 13.99763], [6.176185, 5.726581, 11.863688], [4.634583, 5.501326, 14.008517], [1.924368, 2.37216, 11.861516], [0.383234, 2.151433, 13.992624], [5.788143, 8.395804, 11.874574], [4.242523, 8.169536, 14.001038], [1.635983, 5.043784, 7.643166], [6.769664, 7.19568, 9.746989], [4.04586, 4.058929, 7.639888], [2.518893, 3.815795, 9.731402], [7.87046, 10.105978, 7.635613], [5.010824, 2.811502, 9.765272], [3.630803, 6.701983, 7.554616], [2.112703, 6.516207, 9.725546], [6.170389, 5.782035, 7.66414], [4.627182, 5.50647, 9.725727], [1.912656, 2.330351, 7.690208], [0.361871, 2.15711, 9.729363], [5.796156, 8.373907, 7.608014], [4.259148, 8.157594, 9.742872]]}, "relaxed_by_dft_angstrom": {"symbols": ["Ru", "Ru", "Ru", "Ru", "Ru", "Ru", "Ru", "Ru", "Ru", "Ru", "Ru", "Ru", "Ru", "Ru", "Ru", "Ru", "Ru", "Ru", "Ru", "Ru", "Ru", "Ru", "Ru", "Ru", "Ru", "Ru", "Ru", "Ru", "Ru", "Ru", "Ru", "Ru", "Ru", "Ru", "Ru", "Ru", "Ru", "Ru", "Ru", "Ru", "Ru", "Ru", "Ru", "Ru", "Ru", "Ru", "Ru", "Ru", "Ru", "Ru", "Ru", "Ru", "Ru", "Ru", "Ru", "Ru", "Ru", "Ru", "Ru", "Ru", "Ru", "Ru", "Ru", "Ru", "Ru", "Ru", "Ru", "Ru", "Ru", "Ru", "Ru", "Ru", "Ru", "Ru", "Ru", "Ru", "Ru", "Ru", "Ru", "Ru", "Ru", "Ru", "Ru", "Ru"], "cell": [[6.75925, 2.341473, 0.0], [1.35185, 7.024419, 0.0], [0.225308, 2.809767, 25.827049]], "positions": [[0.908792, 3.205476, 22.630252], [6.289533, 4.764894, 20.567296], [2.272858, 5.557547, 22.635755], [0.986373, 4.737231, 20.539075], [3.629604, 7.889319, 22.662644], [2.272736, 7.161603, 20.574546], [4.957556, 10.221301, 22.638516], [3.597254, 9.46409, 20.501941], [4.958827, 5.553173, 22.67764], [3.583399, 4.739599, 20.54551], [6.322589, 7.866634, 22.65319], [4.987436, 7.086538, 20.51908], [7.662405, 10.235023, 22.640287], [6.300674, 9.409823, 20.586335], [0.688528, 0.401273, 1.095444], [7.66629, 11.79822, 24.766783], [2.039298, 2.750667, 1.087625], [0.918363, 4.769259, 24.771678], [3.388663, 5.08893, 1.098839], [2.262864, 7.117142, 24.771539], [4.740085, 7.43395, 1.097937], [3.609862, 9.453592, 24.751876], [4.745325, 2.746498, 1.110454], [3.615456, 4.765013, 24.762643], [6.093595, 5.081548, 1.091955], [4.967098, 7.110065, 24.763826], [7.437149, 7.429977, 1.088748], [6.317033, 9.448626, 24.774463], [2.062757, 7.436791, 5.297872], [7.445714, 8.995305, 3.231039], [2.064392, 2.788939, 5.275507], [0.695929, 1.963811, 3.220875], [3.366294, 5.114991, 5.339251], [2.032436, 4.332841, 3.21257], [4.76922, 7.453279, 5.315918], [3.395908, 6.647746, 3.182224], [4.759841, 2.743291, 5.36512], [3.399234, 1.97564, 3.221279], [6.088373, 5.031912, 5.288662], [4.727035, 4.310366, 3.203161], [7.369325, 7.462649, 5.316503], [6.082201, 6.64078, 3.224191], [1.530126, 5.043136, 16.115482], [6.673588, 7.184978, 18.225622], [4.039669, 4.070057, 16.118487], [2.489797, 3.851593, 18.252466], [7.925754, 10.073951, 16.134712], [6.375124, 9.906801, 18.189666], [3.66809, 6.725406, 16.140739], [2.125283, 6.468551, 18.201953], [6.18271, 5.722132, 16.143165], [4.661313, 5.544233, 18.273199], [3.285354, 9.416169, 16.100107], [0.416734, 2.141605, 18.21412], [5.780229, 8.416187, 16.133762], [4.257736, 8.169572, 18.232619], [1.549224, 5.049625, 11.85374], [6.744457, 7.173854, 14.006943], [4.054473, 4.050647, 11.844917], [2.507241, 3.82872, 14.003605], [7.910844, 10.067573, 11.860994], [6.368734, 9.854477, 14.011397], [3.661501, 6.720672, 11.840802], [2.120823, 6.497823, 14.005657], [6.172593, 5.725614, 11.855891], [4.633011, 5.502563, 14.019895], [1.923936, 2.368489, 11.849815], [0.383732, 2.155296, 13.99988], [5.786143, 8.393932, 11.855855], [4.23963, 8.171379, 14.016644], [1.622238, 5.03875, 7.640122], [6.764555, 7.179211, 9.741753], [4.036976, 4.044691, 7.632622], [2.513121, 3.805672, 9.728886], [7.878681, 10.081303, 7.640669], [5.010843, 2.807336, 9.762901], [3.637635, 6.68282, 7.584277], [2.112224, 6.502581, 9.719521], [6.159208, 5.759993, 7.656279], [4.624528, 5.495915, 9.721134], [1.912095, 2.314523, 7.671173], [0.364678, 2.149043, 9.725783], [5.803502, 8.370088, 7.613211], [4.252063, 8.153317, 9.739669]]}}, {"cell": "Σ7(0001) twist boundary with one Zn", "site": "in place of one Ru, 0.1 Å from site 8, 12 neighbours at 2.49–3.16 Å and the next at 3.59", "energy_from_the_grain_eV": -0.694, "k_mesh": [5, 5, 1], "energy_eV": -492247.56020739063, "stress_GPa": [[0.6326, -0.0005, -0.045], [-0.0005, 0.4247, 0.3051], [-0.045, 0.3051, -0.5683]], "total_site_moment_bohr_magnetons": 0.0, "start_made_by": "relaxation in the learned potential PET-OMat", "start_angstrom": {"symbols": ["Ru", "Ru", "Ru", "Ru", "Ru", "Ru", "Ru", "Ru", "Ru", "Ru", "Ru", "Ru", "Ru", "Ru", "Ru", "Ru", "Ru", "Ru", "Ru", "Ru", "Ru", "Ru", "Ru", "Ru", "Ru", "Ru", "Ru", "Ru", "Ru", "Ru", "Ru", "Ru", "Ru", "Ru", "Ru", "Ru", "Ru", "Ru", "Zn", "Ru", "Ru", "Ru", "Ru", "Ru", "Ru", "Ru", "Ru", "Ru", "Ru", "Ru", "Ru", "Ru", "Ru", "Ru", "Ru", "Ru", "Ru", "Ru", "Ru", "Ru", "Ru", "Ru", "Ru", "Ru", "Ru", "Ru", "Ru", "Ru", "Ru", "Ru", "Ru", "Ru", "Ru", "Ru", "Ru", "Ru", "Ru", "Ru", "Ru", "Ru", "Ru", "Ru", "Ru", "Ru"], "cell": [[6.75925, 2.341473, 0.0], [1.35185, 7.024419, 0.0], [0.225308, 2.809767, 25.827049]], "positions": [[0.844875, 3.263069, 22.638064], [6.240906, 4.82316, 20.566008], [2.205443, 5.621836, 22.648065], [0.905713, 4.802165, 20.568742], [3.554864, 7.946771, 22.656333], [2.185069, 7.236631, 20.567929], [4.881336, 10.29133, 22.648801], [3.528515, 9.495727, 20.491473], [4.888246, 5.60631, 22.681663], [3.51415, 4.817694, 20.539806], [6.253707, 7.93014, 22.647087], [4.926367, 7.133616, 20.538236], [7.587966, 10.298693, 22.647216], [6.210509, 9.478197, 20.594206], [0.621847, 0.459607, 1.098673], [7.598313, 11.863092, 24.773115], [1.966207, 2.809463, 1.087729], [0.845285, 4.831208, 24.777248], [3.313154, 5.148646, 1.100749], [2.188993, 7.178484, 24.777521], [4.666538, 7.497775, 1.100983], [3.541727, 9.511356, 24.759362], [4.674988, 2.80519, 1.105064], [3.544486, 4.827649, 24.769253], [6.024738, 5.144547, 1.103263], [4.898119, 7.172433, 24.764949], [7.367761, 7.500033, 1.09117], [6.244013, 9.508846, 24.778121], [2.008597, 7.445839, 5.321811], [7.380669, 9.067705, 3.244755], [2.010249, 2.844179, 5.295302], [0.621656, 2.020302, 3.209286], [3.251401, 5.168634, 5.361709], [1.952442, 4.383653, 3.201801], [4.68552, 7.550192, 5.34441], [3.335752, 6.694765, 3.191809], [4.636117, 2.735138, 5.340253], [3.319631, 2.042428, 3.223291], [5.962995, 5.098746, 5.317176], [4.656676, 4.3738, 3.168368], [7.332692, 7.53183, 5.334814], [6.015642, 6.718513, 3.196913], [1.606074, 4.989208, 16.133213], [6.74742, 7.118901, 18.216743], [4.124951, 4.011104, 16.131199], [2.578857, 3.801653, 18.237585], [8.012398, 10.015243, 16.139057], [6.463857, 9.840292, 18.192559], [3.745909, 6.673461, 16.145845], [2.225979, 6.393057, 18.230433], [6.257622, 5.657804, 16.141178], [4.719824, 5.484676, 18.28631], [3.352526, 9.35829, 16.103902], [0.483455, 2.084445, 18.244089], [5.858003, 8.357807, 16.136681], [4.330428, 8.142414, 18.224119], [1.62714, 4.990752, 11.855482], [6.82356, 7.115304, 14.012127], [4.130416, 3.994672, 11.850893], [2.585301, 3.771773, 14.014611], [7.987413, 10.008084, 11.865607], [6.447545, 9.795384, 14.017736], [3.737314, 6.661373, 11.849054], [2.198602, 6.437517, 14.012959], [6.250248, 5.66476, 11.864542], [4.708094, 5.444566, 14.027669], [2.002166, 2.310551, 11.857127], [0.460487, 2.096425, 14.004226], [5.865079, 8.336783, 11.863695], [4.316847, 8.115516, 14.021347], [1.67814, 4.97728, 7.640827], [6.835484, 7.118891, 9.75729], [4.105842, 4.011451, 7.618052], [2.591273, 3.746276, 9.73114], [7.943242, 10.024084, 7.661025], [5.078743, 2.751189, 9.769474], [3.722096, 6.610565, 7.621808], [2.187028, 6.440895, 9.719334], [6.271762, 5.703892, 7.691011], [4.702577, 5.437974, 9.727362], [1.993401, 2.245528, 7.674911], [0.450801, 2.086628, 9.735024], [5.89588, 8.328892, 7.607502], [4.333501, 8.096568, 9.754854]]}, "relaxed_by_dft_angstrom": {"symbols": ["Ru", "Ru", "Ru", "Ru", "Ru", "Ru", "Ru", "Ru", "Ru", "Ru", "Ru", "Ru", "Ru", "Ru", "Ru", "Ru", "Ru", "Ru", "Ru", "Ru", "Ru", "Ru", "Ru", "Ru", "Ru", "Ru", "Ru", "Ru", "Ru", "Ru", "Ru", "Ru", "Ru", "Ru", "Ru", "Ru", "Ru", "Ru", "Zn", "Ru", "Ru", "Ru", "Ru", "Ru", "Ru", "Ru", "Ru", "Ru", "Ru", "Ru", "Ru", "Ru", "Ru", "Ru", "Ru", "Ru", "Ru", "Ru", "Ru", "Ru", "Ru", "Ru", "Ru", "Ru", "Ru", "Ru", "Ru", "Ru", "Ru", "Ru", "Ru", "Ru", "Ru", "Ru", "Ru", "Ru", "Ru", "Ru", "Ru", "Ru", "Ru", "Ru", "Ru", "Ru"], "cell": [[6.75925, 2.341473, 0.0], [1.35185, 7.024419, 0.0], [0.225308, 2.809767, 25.827049]], "positions": [[0.845211, 3.247629, 22.635818], [6.23683, 4.806374, 20.567584], [2.205877, 5.604951, 22.64017], [0.924233, 4.779099, 20.551071], [3.559925, 7.932131, 22.653852], [2.19495, 7.218624, 20.574375], [4.889389, 10.27192, 22.645099], [3.523453, 9.488941, 20.501686], [4.893642, 5.596273, 22.68303], [3.524727, 4.79989, 20.553561], [6.256171, 7.912758, 22.661734], [4.928697, 7.123286, 20.52753], [7.588891, 10.282316, 22.642995], [6.215706, 9.452973, 20.586798], [0.626082, 0.441874, 1.098601], [7.601026, 11.844621, 24.782441], [1.968377, 2.793848, 1.081635], [0.84916, 4.814567, 24.776567], [3.306208, 5.128908, 1.097522], [2.190281, 7.165586, 24.780263], [4.664449, 7.480174, 1.100246], [3.542464, 9.495202, 24.766093], [4.671412, 2.782867, 1.106868], [3.545478, 4.811255, 24.768], [6.027587, 5.125919, 1.105991], [4.897835, 7.157058, 24.769082], [7.371669, 7.479988, 1.093397], [6.247285, 9.49288, 24.776288], [2.000577, 7.420636, 5.311882], [7.376377, 9.044481, 3.241447], [1.999637, 2.809281, 5.287659], [0.619012, 2.000129, 3.206994], [3.241213, 5.148566, 5.361803], [1.952429, 4.36297, 3.21314], [4.685416, 7.530966, 5.347896], [3.336431, 6.675032, 3.195509], [4.638681, 2.718299, 5.361726], [3.32041, 2.017106, 3.222149], [5.965067, 5.059956, 5.310139], [4.652521, 4.357643, 3.172988], [7.338129, 7.509551, 5.333051], [6.014348, 6.689758, 3.193375], [1.602838, 5.001126, 16.128983], [6.741484, 7.138006, 18.222129], [4.118363, 4.026752, 16.13258], [2.565245, 3.817429, 18.252682], [8.005869, 10.0309, 16.139321], [6.462331, 9.866948, 18.200281], [3.745259, 6.686414, 16.146277], [2.21781, 6.414666, 18.213157], [6.25491, 5.67548, 16.144725], [4.719841, 5.493, 18.28704], [3.353447, 9.373799, 16.105118], [0.486674, 2.097331, 18.233285], [5.854862, 8.374962, 16.137393], [4.322568, 8.14554, 18.228078], [1.625097, 5.009927, 11.858795], [6.82075, 7.129427, 14.013737], [4.131585, 4.014023, 11.851679], [2.584598, 3.787331, 14.012711], [7.986692, 10.032279, 11.869008], [6.446323, 9.811857, 14.017035], [3.739692, 6.678755, 11.847029], [2.196774, 6.453121, 14.009152], [6.2496, 5.68455, 11.864485], [4.706726, 5.460295, 14.027044], [2.001435, 2.328085, 11.85675], [0.459118, 2.114662, 14.00516], [5.866069, 8.354915, 11.865204], [4.313308, 8.131798, 14.020709], [1.685951, 5.007995, 7.646195], [6.839911, 7.139475, 9.755885], [4.110246, 4.032282, 7.619521], [2.597935, 3.770751, 9.73571], [7.951972, 10.052563, 7.649574], [5.082996, 2.769879, 9.761607], [3.707554, 6.635369, 7.60679], [2.18588, 6.468688, 9.723254], [6.269838, 5.729519, 7.688383], [4.701935, 5.459647, 9.72518], [2.001911, 2.286116, 7.678755], [0.449023, 2.110699, 9.729714], [5.895464, 8.342271, 7.610602], [4.334012, 8.116399, 9.753352]]}}, {"cell": "Σ7(0001) twist boundary with one Zn", "site": "in place of one Ru, with the grains slid, 12 neighbours at 2.64–2.72 Å and the next at 3.75", "energy_from_the_grain_eV": -0.32, "k_mesh": [5, 5, 1], "energy_eV": -492247.1864515261, "stress_GPa": [[0.7279, 0.0164, 0.0062], [0.0164, 0.7001, 0.3093], [0.0062, 0.3093, -0.5943]], "total_site_moment_bohr_magnetons": 0.0, "start_made_by": "relaxation in the learned potential PET-OMat", "start_angstrom": {"symbols": ["Ru", "Ru", "Ru", "Ru", "Ru", "Ru", "Ru", "Ru", "Ru", "Ru", "Ru", "Ru", "Ru", "Ru", "Ru", "Ru", "Ru", "Ru", "Ru", "Ru", "Ru", "Ru", "Ru", "Ru", "Ru", "Ru", "Ru", "Ru", "Ru", "Ru", "Ru", "Ru", "Ru", "Ru", "Ru", "Ru", "Ru", "Ru", "Ru", "Ru", "Ru", "Ru", "Ru", "Ru", "Ru", "Ru", "Ru", "Ru", "Ru", "Ru", "Ru", "Ru", "Ru", "Ru", "Ru", "Ru", "Ru", "Ru", "Ru", "Ru", "Ru", "Ru", "Ru", "Ru", "Ru", "Ru", "Ru", "Ru", "Ru", "Ru", "Ru", "Ru", "Ru", "Ru", "Ru", "Ru", "Ru", "Ru", "Ru", "Zn", "Ru", "Ru", "Ru", "Ru"], "cell": [[6.75925, 2.341473, 0.0], [1.35185, 7.024419, 0.0], [0.225308, 2.809767, 25.827049]], "positions": [[1.561128, 3.421983, 22.67609], [6.977414, 5.049144, 20.562893], [2.886336, 5.748298, 22.643781], [1.521128, 4.992331, 20.558337], [4.212702, 8.118615, 22.675731], [2.83827, 7.242319, 20.548575], [5.598435, 10.421321, 22.659953], [4.26567, 9.65181, 20.539949], [5.610638, 5.77588, 22.646892], [4.278363, 4.955942, 20.607151], [6.942565, 8.1241, 22.638091], [5.54985, 7.35646, 20.592116], [8.302666, 10.46146, 22.637474], [6.998892, 9.669031, 20.46968], [1.314598, 0.620152, 1.100184], [8.297411, 12.020399, 24.774211], [2.667685, 2.964064, 1.088048], [1.537419, 4.990193, 24.770227], [4.018846, 5.305427, 1.126354], [2.89032, 7.326762, 24.772663], [5.372001, 7.64514, 1.105504], [4.24433, 9.668878, 24.782473], [5.366164, 2.966249, 1.096592], [4.250345, 4.984703, 24.769858], [6.720007, 5.308511, 1.090748], [5.58919, 7.33246, 24.760593], [8.074598, 7.652817, 1.09009], [6.951148, 9.67362, 24.766974], [2.630148, 7.642712, 5.331657], [8.066845, 9.235641, 3.224264], [2.68623, 2.951253, 5.3441], [1.31237, 2.1905, 3.188987], [4.024584, 5.311767, 5.413029], [2.676153, 4.510781, 3.222552], [5.383026, 7.576711, 5.286601], [3.999846, 6.869358, 3.220261], [5.293902, 2.985935, 5.25923], [3.994793, 2.176026, 3.225669], [6.722361, 5.357973, 5.335738], [5.381572, 4.542548, 3.213579], [8.141355, 7.713118, 5.275459], [6.748035, 6.865836, 3.223766], [0.937535, 4.86228, 16.122238], [6.193203, 6.896257, 18.205419], [3.417738, 3.832014, 16.143096], [1.861784, 3.58455, 18.286041], [7.276903, 9.842809, 16.102768], [5.688971, 9.642782, 18.24798], [3.025538, 6.539114, 16.13022], [1.511339, 6.335628, 18.27915], [5.549262, 5.503329, 16.144796], [3.966962, 5.319954, 18.151219], [2.647373, 9.180753, 16.154775], [-0.287473, 1.92778, 18.207593], [5.185048, 8.179085, 16.142143], [3.683809, 8.030984, 18.269431], [0.924567, 4.827102, 11.862088], [6.132408, 6.952886, 14.012039], [3.426008, 3.825251, 11.891468], [1.877694, 3.604305, 14.038562], [7.287122, 9.854377, 11.862486], [5.736447, 9.627804, 14.018173], [3.037457, 6.508876, 11.894791], [1.494428, 6.28602, 14.004687], [5.550917, 5.504435, 11.900084], [4.003433, 5.285096, 14.011364], [1.303312, 2.156385, 11.856065], [-0.239849, 1.937609, 14.016461], [5.156983, 8.176355, 11.855749], [3.62192, 7.964012, 14.03188], [0.85707, 4.763257, 7.667835], [6.107766, 6.967608, 9.731662], [3.436143, 3.824017, 7.596234], [1.866073, 3.576013, 9.730134], [7.378082, 9.824716, 7.678944], [4.426472, 2.606771, 9.73586], [3.040521, 6.479256, 7.629349], [1.480655, 6.242318, 9.731181], [5.53525, 5.497186, 7.595335], [4.004921, 5.274907, 9.763289], [1.30432, 2.149161, 7.501364], [-0.211423, 1.932041, 9.728378], [5.137172, 8.251292, 7.682044], [3.597759, 7.977244, 9.73074]]}, "relaxed_by_dft_angstrom": {"symbols": ["Ru", "Ru", "Ru", "Ru", "Ru", "Ru", "Ru", "Ru", "Ru", "Ru", "Ru", "Ru", "Ru", "Ru", "Ru", "Ru", "Ru", "Ru", "Ru", "Ru", "Ru", "Ru", "Ru", "Ru", "Ru", "Ru", "Ru", "Ru", "Ru", "Ru", "Ru", "Ru", "Ru", "Ru", "Ru", "Ru", "Ru", "Ru", "Ru", "Ru", "Ru", "Ru", "Ru", "Ru", "Ru", "Ru", "Ru", "Ru", "Ru", "Ru", "Ru", "Ru", "Ru", "Ru", "Ru", "Ru", "Ru", "Ru", "Ru", "Ru", "Ru", "Ru", "Ru", "Ru", "Ru", "Ru", "Ru", "Ru", "Ru", "Ru", "Ru", "Ru", "Ru", "Ru", "Ru", "Ru", "Ru", "Ru", "Ru", "Zn", "Ru", "Ru", "Ru", "Ru"], "cell": [[6.75925, 2.341473, 0.0], [1.35185, 7.024419, 0.0], [0.225308, 2.809767, 25.827049]], "positions": [[1.553175, 3.410359, 22.680828], [6.963266, 5.007186, 20.574166], [2.888515, 5.73857, 22.644534], [1.532908, 4.995634, 20.539805], [4.226991, 8.102837, 22.673256], [2.833233, 7.26127, 20.553914], [5.594061, 10.418753, 22.663666], [4.24316, 9.630366, 20.523006], [5.600157, 5.761771, 22.646244], [4.267406, 4.938537, 20.59359], [6.942365, 8.102085, 22.636599], [5.565739, 7.337653, 20.579003], [8.302127, 10.445371, 22.640762], [6.998602, 9.638878, 20.515195], [1.314846, 0.612655, 1.108967], [8.301426, 12.003118, 24.782725], [2.661013, 2.952824, 1.09863], [1.53372, 4.978702, 24.760382], [4.017696, 5.293799, 1.114275], [2.889105, 7.311741, 24.769255], [5.373436, 7.627768, 1.100737], [4.243347, 9.658436, 24.773688], [5.362714, 2.953478, 1.08908], [4.245857, 4.974291, 24.784322], [6.721181, 5.291961, 1.102313], [5.589688, 7.324451, 24.773758], [8.076076, 7.637837, 1.097323], [6.951169, 9.661091, 24.770025], [2.642064, 7.632456, 5.335765], [8.067736, 9.215628, 3.230144], [2.678225, 2.939748, 5.331274], [1.311716, 2.175024, 3.188954], [4.016133, 5.298518, 5.384492], [2.675166, 4.50704, 3.222263], [5.376109, 7.573589, 5.295202], [4.006039, 6.852426, 3.220238], [5.304095, 2.983259, 5.294583], [4.002836, 2.161815, 3.229182], [6.726353, 5.320512, 5.333975], [5.370226, 4.525886, 3.224473], [8.128748, 7.676256, 5.292451], [6.73875, 6.850985, 3.226148], [0.934952, 4.864495, 16.113112], [6.177471, 6.938185, 18.20352], [3.415554, 3.852996, 16.142968], [1.885849, 3.600367, 18.277053], [7.285766, 9.858969, 16.104547], [5.696728, 9.648882, 18.237629], [3.029645, 6.542364, 16.11928], [1.502066, 6.333221, 18.26807], [5.550225, 5.51461, 16.136768], [3.981834, 5.325964, 18.185595], [2.653724, 9.196263, 16.157169], [-0.265961, 1.935994, 18.213927], [5.181804, 8.193343, 16.140377], [3.668134, 8.039466, 18.259766], [0.913813, 4.8393, 11.848334], [6.142753, 6.969996, 14.00795], [3.425533, 3.840045, 11.903242], [1.873635, 3.615269, 14.027949], [7.29644, 9.865057, 11.848621], [5.739571, 9.640936, 14.01497], [3.037755, 6.520068, 11.90033], [1.489495, 6.301904, 14.008606], [5.554915, 5.516164, 11.910563], [4.002075, 5.299039, 13.993711], [1.302585, 2.171509, 11.846241], [-0.235527, 1.943088, 14.018514], [5.15756, 8.196058, 11.856695], [3.626065, 7.983219, 14.022648], [0.867555, 4.773476, 7.663816], [6.103681, 6.986531, 9.727891], [3.446965, 3.853901, 7.597752], [1.874759, 3.594131, 9.726125], [7.375254, 9.850308, 7.663551], [4.424379, 2.62556, 9.728734], [3.040844, 6.488069, 7.594143], [1.486302, 6.259316, 9.733423], [5.532601, 5.521413, 7.597752], [4.006361, 5.289908, 9.770247], [1.302794, 2.166732, 7.573854], [-0.222084, 1.951046, 9.724043], [5.128617, 8.259287, 7.665209], [3.601298, 7.980838, 9.727352]]}}], "run_times": ["r²SCAN lattice constants in the DFT code (2 atoms): 54 s on 16 vCPUs (Intel Xeon).", "r²SCAN equation of state in the DFT code (2 atoms): 19 s on 16 vCPUs (AMD EPYC).", "vibrations with the learned potential PET-OMat (96 atoms): 56 s on 16 vCPUs (AMD EPYC).", "search for sites, and vibrations, with the learned potential PET-OMat, 4 runs (80 to 96 atoms): 138 to 179 s each on 16 vCPUs (AMD EPYC, Intel Xeon).", "r²SCAN relaxation, 13 runs (80 to 96 atoms): 39 to 1,478 s each on 16 vCPUs (AMD EPYC, Intel Xeon).", "search for the boundary's structure with the learned potential PET-OMat, 3 runs (80 to 88 atoms): 65 to 67 s each on 16 vCPUs (AMD EPYC)."]}